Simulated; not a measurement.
{"series": "H in place of an atom near conductors' faces", "what_changes": "the face and the site", "about": "These values are gathered from the members' own records, and the series may have further members that aren't given here. A pair of members is compared in the methods that have both. The methods disagree on it if two put it in opposite orders, each by more than any stated margin, and it's otherwise too close to tell if one is within that margin. Signs are counted likewise. A percentage is null where the mean size is within the margin. Agreement between methods doesn't show that they're right.", "quantities": [{"quantity": "the formation energy at the inner site, in eV", "methods_and_checks": ["Plane-wave PAW DFT in VASP 6.6.1, with its usual datasets at 450 eV. rev-vdW-DF2 made the structures, from the proposals of the learned potential PET-MAD. RPBE, BEEF-vdW and r²SCAN+rVV10 are single points on those, with all lengths scaled to each one's own lattice. The face is an ideal one, in a small cell with no other defect, and energies are electronic unless they say otherwise. The outer site is that element's outermost, and the inner one the deepest that was calculated on the same sublattice, each with its depth under the face's outermost atoms. B, C, N, O, P, S, the halogens, Ga, As, In and Sb are counted from their hydrides less H2, H from H2, Mn from its free atom, and the rest from their solids. Our check against measurements, mostly quoted ones, had only lone atoms in pure metals, with no halogen and only two on a lattice site. It added the interstitials' zero-point energies. For the deepest H's energy against the enthalpy of solution in the bulk, in 14 cases (H), rev-vdW-DF2 was off by a mean 0.11 eV (24% of their mean size), and by 21% in the changes between them, which met our mark. The first figure is 42% in RPBE, 52% in BEEF-vdW and 23% in r²SCAN+rVV10. For the face's state against the deepest, beside the enthalpy of segregation, in 15 cases (C, S, Si and H), rev-vdW-DF2 was off by a mean 0.29 eV (23% of their mean size), and by 56% in the changes between them, which missed our mark. The first figure is 25% in RPBE, 25% in BEEF-vdW and 30% in r²SCAN+rVV10. Those on a lattice site were off by 0.70 eV (50%) and 0.75 eV (79%), against measurements that we had marked beforehand as weak."], "members": [{"member": "Al at 0.0 and 4.2 Å in NiAl(110)", "note": "At 0.0 Å the guest lies 2.4 Å off the site, at the side of the vacancy, whose own cost these energies include. At 4.2 Å the guest lies 1.2 Å off the site, at the side of the vacancy, whose own cost these energies include.", "rev-vdW-DF2": 2.57, "RPBE": 2.59, "BEEF-vdW": 2.75, "r²SCAN+rVV10": 2.8}, {"member": "Al at 0.0 and 4.2 Å in RuAl(110)", "note": "At 0.0 Å the guest lies 1.7 Å off the site, at the side of the vacancy, whose own cost these energies include. At 4.2 Å the guest lies 1.1 Å off the site, at the side of the vacancy, whose own cost these energies include. The state at 2.1 Å isn't the lowest that was found.", "rev-vdW-DF2": 3.92, "RPBE": 3.9, "BEEF-vdW": 4.06, "r²SCAN+rVV10": 4.17}, {"member": "Al at 0.0 and 4.3 Å in RhAl(110)", "note": "At 0.0 Å the guest lies 1.6 Å off the site, at the side of the vacancy, whose own cost these energies include. At 4.3 Å the guest lies 1.1 Å off the site, at the side of the vacancy, whose own cost these energies include.", "rev-vdW-DF2": 2.84, "RPBE": 2.8, "BEEF-vdW": 2.93, "r²SCAN+rVV10": 2.99}, {"member": "Al at 0.0 and 4.4 Å in IrAl(110)", "note": "At 0.0 Å the guest lies 1.6 Å off the site, at the side of the vacancy, whose own cost these energies include. At 4.4 Å the guest lies 1.0 Å off the site, at the side of the vacancy, whose own cost these energies include.", "rev-vdW-DF2": 2.8, "RPBE": 2.79, "BEEF-vdW": 2.91, "r²SCAN+rVV10": 2.93}, {"member": "Al at 0.0 and 4.7 Å in Al(111)", "note": "At 0.0 Å the guest lies 2.1 Å off the site, at the side of the vacancy, whose own cost these energies include. At 4.7 Å the guest lies 1.5 Å off the site, at the side of the vacancy, whose own cost these energies include.", "rev-vdW-DF2": 0.9}, {"member": "Al at 0.0 and 4.7 Å in θ-CuAl₂(001)", "note": "At 0.0 Å the guest lies 2.2 Å off the site, at the side of the vacancy, whose own cost these energies include. At 4.7 Å the guest lies 1.7 Å off the site, at the side of the vacancy, whose own cost these energies include. The state at 0.0 Å isn't the lowest that was found. A structure with the guest over 2.4 Å from the site lies 0.09 eV lower, in rev-vdW-DF2 on the structures' mesh, and such structures weren't sought for themselves.", "rev-vdW-DF2": 1.33, "RPBE": 1.41, "BEEF-vdW": 1.47, "r²SCAN+rVV10": 1.43}, {"member": "Al at 0.0 and 4.9 Å in Al₃Sc(111)", "note": "At 0.0 Å the guest lies 2.4 Å off the site, at the side of the vacancy, whose own cost these energies include. At 4.9 Å the guest lies 1.4 Å off the site, at the side of the vacancy, whose own cost these energies include. The state at 0.0 Å isn't the lowest that was found. A structure with the guest over 2.4 Å from the site lies 0.05 eV lower, in rev-vdW-DF2 on the structures' mesh, and such structures weren't sought for themselves. The state at 2.5 Å isn't the lowest that was found. A structure with the guest over 2.4 Å from the site lies 0.12 eV lower, in rev-vdW-DF2 on the structures' mesh, and such structures weren't sought for themselves.", "rev-vdW-DF2": 1.56, "RPBE": 1.65, "BEEF-vdW": 1.79, "r²SCAN+rVV10": 1.68}, {"member": "Al at 0.0 and 5.3 Å in Al₃Ta(110)", "note": "At 0.0 Å the guest lies 1.7 Å off the site, at the side of the vacancy, whose own cost these energies include. At 5.3 Å the guest lies 1.2 Å off the site, at the side of the vacancy, whose own cost these energies include.", "rev-vdW-DF2": 2.26, "RPBE": 2.36, "BEEF-vdW": 2.55, "r²SCAN+rVV10": 2.57}, {"member": "Al at 0.0 and 5.4 Å in Al₃Ti(110)", "note": "At 0.0 Å the guest lies 1.8 Å off the site, at the side of the vacancy, whose own cost these energies include. At 5.4 Å the guest lies 1.4 Å off the site, at the side of the vacancy, whose own cost these energies include.", "rev-vdW-DF2": 2.1, "RPBE": 2.22, "BEEF-vdW": 2.37, "r²SCAN+rVV10": 2.32}, {"member": "Al at 0.0 and 5.5 Å in γ-TiAl(110)", "note": "At 0.0 Å the guest lies 2.3 Å off the site, at the side of the vacancy, whose own cost these energies include. At 5.5 Å the guest lies 1.5 Å off the site, at the side of the vacancy, whose own cost these energies include.", "rev-vdW-DF2": 1.99, "RPBE": 2.11, "BEEF-vdW": 2.24, "r²SCAN+rVV10": 2.22}, {"member": "Al at 0.0 and 5.7 Å in NiAl(100)", "note": "At 0.0 Å the guest lies 1.2 Å off the site, at the side of the vacancy, whose own cost these energies include. At 5.7 Å the guest lies 1.1 Å off the site, at the side of the vacancy, whose own cost these energies include. The clean slab may be a magnet, as its test with spin gave no usable energy. The state at 0.0 Å isn't the lowest that was found. A structure with the guest over 2.4 Å from the site lies 0.44 eV lower, in rev-vdW-DF2 on the structures' mesh, and such structures weren't sought for themselves.", "rev-vdW-DF2": 2.6, "RPBE": 2.63, "BEEF-vdW": 2.79, "r²SCAN+rVV10": 2.84}, {"member": "Al at 0.0 and 5.8 Å in RuAl(100)", "note": "At 0.0 Å the guest lies 0.9 Å off the site, at the side of the vacancy, whose own cost these energies include. At 5.8 Å the guest lies 1.1 Å off the site, at the side of the vacancy, whose own cost these energies include.", "rev-vdW-DF2": 3.97, "RPBE": 3.94, "BEEF-vdW": 4.11, "r²SCAN+rVV10": 4.25}, {"member": "Co at 0.0 and 3.8 Å in CoSi₂(110)", "note": "At 0.0 Å the guest lies 2.3 Å off the site, at the side of the vacancy, whose own cost these energies include. At 3.8 Å the guest lies 1.0 Å off the site, at the side of the vacancy, whose own cost these energies include.", "rev-vdW-DF2": 2.39, "RPBE": 2.49, "BEEF-vdW": 2.51, "r²SCAN+rVV10": 2.39}, {"member": "Co at 0.0 and 4.0 Å in Co(0001)", "note": "At 0.0 Å the guest lies 1.8 Å off the site, at the side of the vacancy, whose own cost these energies include. At 4.0 Å the guest lies 1.1 Å off the site, at the side of the vacancy, whose own cost these energies include. The state at 0.0 Å isn't the lowest that was found. A structure with the guest over 2.4 Å from the site lies 0.15 eV lower, in rev-vdW-DF2 on the structures' mesh, and such structures weren't sought for themselves.", "rev-vdW-DF2": 1.84, "RPBE": 1.85, "BEEF-vdW": 2.01, "r²SCAN+rVV10": 1.96}, {"member": "Co at 0.1 and 4.3 Å in CoSi(100)", "note": "At 0.1 Å the guest lies 2.4 Å off the site, at the side of the vacancy, whose own cost these energies include. At 4.3 Å the guest lies 1.4 Å off the site, at the side of the vacancy, whose own cost these energies include. The clean slab may be a magnet, as its test with spin gave no usable energy.", "rev-vdW-DF2": 1.82, "RPBE": 1.91, "BEEF-vdW": 2.14, "r²SCAN+rVV10": 1.75}, {"member": "Co at 0.7 and 3.8 Å in CoSi₂(111)", "note": "At 3.8 Å the guest lies 1.0 Å off the site, at the side of the vacancy, whose own cost these energies include.", "rev-vdW-DF2": 2.56, "RPBE": 2.65, "BEEF-vdW": 2.72, "r²SCAN+rVV10": 2.52}, {"member": "Cu at 0.0 and 3.7 Å in Cu(110)", "note": "At 0.0 Å the guest lies 1.9 Å off the site, at the side of the vacancy, whose own cost these energies include. At 3.7 Å the guest lies 1.7 Å off the site, at the side of the vacancy, whose own cost these energies include. The state at 0.0 Å isn't the lowest that was found. A structure with the guest over 2.4 Å from the site lies 0.05 eV lower, in rev-vdW-DF2 on the structures' mesh, and such structures weren't sought for themselves. The state at 1.2 Å isn't the lowest that was found. A structure with one of the film's atoms moved by over 1.5 Å lies 0.71 eV lower, in rev-vdW-DF2 on the structures' mesh, and such structures weren't sought for themselves.", "rev-vdW-DF2": 1.32, "RPBE": 1.31, "BEEF-vdW": 1.4, "r²SCAN+rVV10": 1.34}, {"member": "Cu at 0.0 and 4.1 Å in Cu(111)", "note": "At 0.0 Å the guest lies 1.1 Å off the site, at the side of the vacancy, whose own cost these energies include. At 4.1 Å the guest lies 1.7 Å off the site, at the side of the vacancy, whose own cost these energies include. The state at 0.0 Å isn't the lowest that was found. A structure with the guest over 2.4 Å from the site lies 0.44 eV lower, in rev-vdW-DF2 on the structures' mesh, and such structures weren't sought for themselves. The state at 2.1 Å isn't the lowest that was found. A structure with the guest over 2.4 Å from the site lies 0.62 eV lower, in rev-vdW-DF2 on the structures' mesh, and such structures weren't sought for themselves.", "rev-vdW-DF2": 1.29, "RPBE": 1.29, "BEEF-vdW": 1.37, "r²SCAN+rVV10": 1.33}, {"member": "Cu at 0.0 and 5.4 Å in Cu(100)", "note": "At 0.0 Å the guest lies 2.2 Å off the site, at the side of the vacancy, whose own cost these energies include. At 5.4 Å the guest lies 1.7 Å off the site, at the side of the vacancy, whose own cost these energies include.", "rev-vdW-DF2": 1.28, "RPBE": 1.28, "BEEF-vdW": 1.37, "r²SCAN+rVV10": 1.31}, {"member": "Cu at 1.0 and 3.5 Å in θ-CuAl₂(001)", "note": "At 1.0 Å the guest lies 2.0 Å off the site, at the side of the vacancy, whose own cost these energies include. At 3.5 Å the guest lies 1.1 Å off the site, at the side of the vacancy, whose own cost these energies include.", "rev-vdW-DF2": 1.46, "RPBE": 1.56, "BEEF-vdW": 1.58, "r²SCAN+rVV10": 1.55}, {"member": "Ir at 0.0 and 3.8 Å in Ir(100)", "note": "At 0.0 Å the guest lies 1.1 Å off the site, at the side of the vacancy, whose own cost these energies include. At 3.8 Å the guest lies 1.2 Å off the site, at the side of the vacancy, whose own cost these energies include. The state at 0.0 Å isn't the lowest that was found. A structure with the guest over 2.4 Å from the site lies 0.72 eV lower, in rev-vdW-DF2 on the structures' mesh, and such structures weren't sought for themselves. The state at 1.8 Å isn't the lowest that was found. A structure with the guest over 2.4 Å from the site lies 0.73 eV lower, in rev-vdW-DF2 on the structures' mesh, and such structures weren't sought for themselves.", "rev-vdW-DF2": 2.13, "RPBE": 1.97, "BEEF-vdW": 2.19, "r²SCAN+rVV10": 2.0}, {"member": "Ir at 0.0 and 4.4 Å in Ir(111)", "note": "At 0.0 Å the guest lies 1.9 Å off the site, at the side of the vacancy, whose own cost these energies include. At 4.4 Å the guest lies 1.3 Å off the site, at the side of the vacancy, whose own cost these energies include.", "rev-vdW-DF2": 2.16, "RPBE": 2.02, "BEEF-vdW": 2.23, "r²SCAN+rVV10": 2.07}, {"member": "Ir at 0.0 and 4.6 Å in Ir(211)", "note": "At 0.0 Å the guest lies 1.7 Å off the site, at the side of the vacancy, whose own cost these energies include. At 4.6 Å the guest lies 1.2 Å off the site, at the side of the vacancy, whose own cost these energies include. The state at 0.7 Å isn't the lowest that was found. A structure with the guest over 2.4 Å from the site lies 0.19 eV lower, in rev-vdW-DF2 on the structures' mesh, and such structures weren't sought for themselves. The state at 2.2 Å isn't the lowest that was found. A structure with the guest over 2.4 Å from the site lies 0.74 eV lower, in rev-vdW-DF2 on the structures' mesh, and such structures weren't sought for themselves.", "rev-vdW-DF2": 2.05, "RPBE": 1.91, "BEEF-vdW": 2.12, "r²SCAN+rVV10": 1.94}, {"member": "Ir at 0.3 and 4.4 Å in IrAl(110)", "note": "At 0.3 Å the guest lies 2.4 Å off the site, at the side of the vacancy, whose own cost these energies include. At 4.4 Å the guest lies 1.3 Å off the site, at the side of the vacancy, whose own cost these energies include.", "rev-vdW-DF2": 1.89, "RPBE": 1.93, "BEEF-vdW": 2.2, "r²SCAN+rVV10": 2.06}, {"member": "Ir at 0.6 and 3.5 Å in IrSi(011)", "note": "At 0.6 Å the guest lies 1.1 Å off the site, at the side of the vacancy, whose own cost these energies include. At 3.5 Å the guest lies 1.3 Å off the site, at the side of the vacancy, whose own cost these energies include. The state at 0.6 Å isn't the lowest that was found. A structure with the guest over 2.4 Å from the site lies 0.87 eV lower, in rev-vdW-DF2 on the structures' mesh, and such structures weren't sought for themselves. The state at 0.8 Å isn't the lowest that was found. A structure with the guest over 2.4 Å from the site lies 0.21 eV lower, in rev-vdW-DF2 on the structures' mesh, and such structures weren't sought for themselves.", "rev-vdW-DF2": 1.52, "RPBE": 1.62, "BEEF-vdW": 1.89, "r²SCAN+rVV10": 1.64}, {"member": "Mo at 0.0 and 4.0 Å in Mo(321)", "note": "At 0.0 Å the guest lies 2.4 Å off the site, at the side of the vacancy, whose own cost these energies include. At 4.0 Å the guest lies 1.3 Å off the site, at the side of the vacancy, whose own cost these energies include. The state at 0.7 Å isn't the lowest that was found. A structure with the guest over 2.4 Å from the site lies 0.13 eV lower, in rev-vdW-DF2 on the structures' mesh, and such structures weren't sought for themselves. The state at 2.3 Å isn't the lowest that was found. A structure with one of the film's atoms moved by over 1.5 Å lies 2.91 eV lower, in rev-vdW-DF2 on the structures' mesh, and such structures weren't sought for themselves.", "rev-vdW-DF2": 2.51, "RPBE": 2.53, "BEEF-vdW": 2.72, "r²SCAN+rVV10": 2.7}, {"member": "Mo at 0.0 and 4.4 Å in Mo(110)", "note": "At 0.0 Å the guest lies 1.7 Å off the site, at the side of the vacancy, whose own cost these energies include. At 4.4 Å the guest lies 1.3 Å off the site, at the side of the vacancy, whose own cost these energies include. The state at 0.0 Å isn't the lowest that was found. A structure with the guest over 2.4 Å from the site lies 0.15 eV lower, in rev-vdW-DF2 on the structures' mesh, and such structures weren't sought for themselves. The state at 2.1 Å isn't the lowest that was found. A structure with the guest over 2.4 Å from the site lies 0.39 eV lower, in rev-vdW-DF2 on the structures' mesh, and such structures weren't sought for themselves.", "rev-vdW-DF2": 2.51, "RPBE": 2.53, "BEEF-vdW": 2.73, "r²SCAN+rVV10": 2.71}, {"member": "Mo at 0.0 and 4.6 Å in Mo(100)", "note": "At 0.0 Å the guest lies 1.5 Å off the site, at the side of the vacancy, whose own cost these energies include. At 4.6 Å the guest lies 1.2 Å off the site, at the side of the vacancy, whose own cost these energies include. The state at 0.0 Å isn't the lowest that was found. A structure with the guest over 2.4 Å from the site lies 0.16 eV lower, in rev-vdW-DF2 on the structures' mesh, and such structures weren't sought for themselves. The state at 1.4 Å isn't the lowest that was found. A structure with one of the film's atoms moved by over 1.5 Å lies 1.57 eV lower, in rev-vdW-DF2 on the structures' mesh, and such structures weren't sought for themselves.", "rev-vdW-DF2": 2.91, "RPBE": 2.92, "BEEF-vdW": 3.12, "r²SCAN+rVV10": 3.12}, {"member": "Mo at 0.1 and 4.6 Å in tetragonal MoSi₂(110)", "note": "At 0.1 Å the guest lies 2.1 Å off the site, at the side of the vacancy, whose own cost these energies include. At 4.6 Å the guest lies 1.4 Å off the site, at the side of the vacancy, whose own cost these energies include.", "rev-vdW-DF2": 4.13, "RPBE": 4.25, "BEEF-vdW": 4.54, "r²SCAN+rVV10": 4.6}, {"member": "Mo at 0.6 and 4.1 Å in Mo₃Si(110)", "note": "At 0.6 Å the guest lies 1.6 Å off the site, at the side of the vacancy, whose own cost these energies include. At 4.1 Å the guest lies 1.3 Å off the site, at the side of the vacancy, whose own cost these energies include.", "rev-vdW-DF2": 2.08, "RPBE": 2.13, "BEEF-vdW": 2.32, "r²SCAN+rVV10": 2.24}, {"member": "Mo at 1.1 and 5.0 Å in tetragonal MoSi₂(112)", "note": "At 1.1 Å the guest lies 2.4 Å off the site, at the side of the vacancy, whose own cost these energies include. At 5.0 Å the guest lies 1.5 Å off the site, at the side of the vacancy, whose own cost these energies include. The state at 1.1 Å isn't the lowest that was found. A structure with the guest over 2.4 Å from the site lies 0.39 eV lower, in rev-vdW-DF2 on the structures' mesh, and such structures weren't sought for themselves.", "rev-vdW-DF2": 3.85, "RPBE": 3.95, "BEEF-vdW": 4.24, "r²SCAN+rVV10": 4.28}, {"member": "Mo at 1.2 and 4.6 Å in hexagonal MoSi₂(10-11)", "note": "At 1.2 Å the guest lies 2.2 Å off the site, at the side of the vacancy, whose own cost these energies include. At 4.6 Å the guest lies 1.4 Å off the site, at the side of the vacancy, whose own cost these energies include. The state at 1.2 Å isn't the lowest that was found. A structure with the guest over 2.4 Å from the site lies 0.39 eV lower, in rev-vdW-DF2 on the structures' mesh, and such structures weren't sought for themselves. The state at 1.7 Å isn't the lowest that was found. A structure with the guest over 2.4 Å from the site lies 0.27 eV lower, in rev-vdW-DF2 on the structures' mesh, and such structures weren't sought for themselves.", "rev-vdW-DF2": 3.44, "RPBE": 3.54, "BEEF-vdW": 3.78, "r²SCAN+rVV10": 3.72}, {"member": "N at 0.0 and 4.8 Å in ε-TaN(10-11)", "note": "At 0.0 Å the guest lies 1.7 Å off the site, at the side of the vacancy, whose own cost these energies include. The state at 2.4 Å isn't the lowest that was found. A structure with the guest over 2.4 Å from the site lies 0.60 eV lower, in rev-vdW-DF2 on the structures' mesh, and such structures weren't sought for themselves.", "rev-vdW-DF2": 3.0, "RPBE": 2.45, "BEEF-vdW": 2.85, "r²SCAN+rVV10": 3.1}, {"member": "Nb at 0.0 and 4.6 Å in Nb(110)", "note": "At 0.0 Å the guest lies 1.5 Å off the site, at the side of the vacancy, whose own cost these energies include. At 4.6 Å the guest lies 1.4 Å off the site, at the side of the vacancy, whose own cost these energies include. The state at 0.0 Å isn't the lowest that was found. A structure with the guest over 2.4 Å from the site lies 0.25 eV lower, in rev-vdW-DF2 on the structures' mesh, and such structures weren't sought for themselves. The state at 2.2 Å isn't the lowest that was found. A structure with one of the film's atoms moved by over 1.5 Å lies 1.25 eV lower, in rev-vdW-DF2 on the structures' mesh, and such structures weren't sought for themselves.", "rev-vdW-DF2": 2.05, "RPBE": 2.04, "BEEF-vdW": 2.24, "r²SCAN+rVV10": 2.05}, {"member": "Ni at 0.0 and 4.0 Å in Ni(111)", "note": "At 0.0 Å the guest lies 2.0 Å off the site, at the side of the vacancy, whose own cost these energies include. At 4.0 Å the guest lies 1.5 Å off the site, at the side of the vacancy, whose own cost these energies include. The state at 0.0 Å isn't the lowest that was found. A structure with the guest over 2.4 Å from the site lies 0.13 eV lower, in rev-vdW-DF2 on the structures' mesh, and such structures weren't sought for themselves.", "rev-vdW-DF2": 1.4, "RPBE": 1.41, "BEEF-vdW": 1.53, "r²SCAN+rVV10": 1.48}, {"member": "Ni at 0.0 and 4.4 Å in δ-Ni₂Si(100)", "note": "At 0.0 Å the guest lies 2.4 Å off the site, at the side of the vacancy, whose own cost these energies include. At 4.4 Å the guest lies 1.2 Å off the site, at the side of the vacancy, whose own cost these energies include. The clean slab may be a magnet, as its test with spin gave no usable energy.", "rev-vdW-DF2": 1.75, "RPBE": 1.85, "BEEF-vdW": 2.04, "r²SCAN+rVV10": 1.78}, {"member": "Ni at 0.0 and 5.2 Å in Ni(100)", "note": "At 0.0 Å the guest lies 2.1 Å off the site, at the side of the vacancy, whose own cost these energies include. At 5.2 Å the guest lies 1.4 Å off the site, at the side of the vacancy, whose own cost these energies include.", "rev-vdW-DF2": 1.34, "RPBE": 1.36, "BEEF-vdW": 1.48, "r²SCAN+rVV10": 1.4}, {"member": "Ni at 0.2 and 4.2 Å in NiAl(110)", "note": "At 0.2 Å the guest lies 2.0 Å off the site, at the side of the vacancy, whose own cost these energies include. At 4.2 Å the guest lies 1.2 Å off the site, at the side of the vacancy, whose own cost these energies include.", "rev-vdW-DF2": 1.4, "RPBE": 1.53, "BEEF-vdW": 1.72, "r²SCAN+rVV10": 1.44}, {"member": "Ni at 0.3 and 4.0 Å in NiSi(111)", "note": "At 0.3 Å the guest lies 2.3 Å off the site, at the side of the vacancy, whose own cost these energies include. At 4.0 Å the guest lies 1.2 Å off the site, at the side of the vacancy, whose own cost these energies include. The state at 0.5 Å isn't the lowest that was found. A structure with the guest over 2.4 Å from the site lies 0.32 eV lower, in rev-vdW-DF2 on the structures' mesh, and such structures weren't sought for themselves.", "rev-vdW-DF2": 2.38, "RPBE": 2.5, "BEEF-vdW": 2.61, "r²SCAN+rVV10": 2.51}, {"member": "Ni at 1.4 and 4.3 Å in NiAl(100)", "note": "At 1.4 Å the guest lies 1.2 Å off the site, at the side of the vacancy, whose own cost these energies include. At 4.3 Å the guest lies 1.3 Å off the site, at the side of the vacancy, whose own cost these energies include. The clean slab may be a magnet, as its test with spin gave no usable energy. The state at 1.4 Å isn't the lowest that was found. A structure with the guest over 2.4 Å from the site lies 0.71 eV lower, in rev-vdW-DF2 on the structures' mesh, and such structures weren't sought for themselves. The state at 4.3 Å may be a magnet, as its test with spin gave no usable energy.", "rev-vdW-DF2": 1.56, "RPBE": 1.68, "BEEF-vdW": 1.87, "r²SCAN+rVV10": 1.62}, {"member": "Pd at 0.0 and 3.9 Å in Pd(100)", "note": "At 0.0 Å the guest lies 2.2 Å off the site, at the side of the vacancy, whose own cost these energies include. At 3.9 Å the guest lies 1.4 Å off the site, at the side of the vacancy, whose own cost these energies include."}, {"member": "Pd at 0.0 and 4.5 Å in Pd(111)", "note": "At 0.0 Å the guest lies 1.7 Å off the site, at the side of the vacancy, whose own cost these energies include. At 4.5 Å the guest lies 1.4 Å off the site, at the side of the vacancy, whose own cost these energies include.", "rev-vdW-DF2": 1.0, "BEEF-vdW": 1.04, "r²SCAN+rVV10": 0.9}, {"member": "Pt at 0.0 and 4.6 Å in Pt(111)", "note": "At 0.0 Å the guest lies 2.0 Å off the site, at the side of the vacancy, whose own cost these energies include. At 4.6 Å the guest lies 1.3 Å off the site, at the side of the vacancy, whose own cost these energies include."}, {"member": "Pt at 1.0 and 4.0 Å in PtSi(011)", "note": "At 1.0 Å the guest lies 2.0 Å off the site, at the side of the vacancy, whose own cost these energies include. At 4.0 Å the guest lies 1.1 Å off the site, at the side of the vacancy, whose own cost these energies include. The state at 1.0 Å isn't the lowest that was found. A structure with the guest over 2.4 Å from the site lies 0.55 eV lower, in rev-vdW-DF2 on the structures' mesh, and such structures weren't sought for themselves.", "rev-vdW-DF2": 2.19, "RPBE": 2.31, "BEEF-vdW": 2.35, "r²SCAN+rVV10": 2.37}, {"member": "Rh at 0.0 and 3.7 Å in Rh(100)", "note": "At 0.0 Å the guest lies 1.2 Å off the site, at the side of the vacancy, whose own cost these energies include. At 3.7 Å the guest lies 1.2 Å off the site, at the side of the vacancy, whose own cost these energies include. The state at 0.0 Å isn't the lowest that was found. A structure with the guest over 2.4 Å from the site lies 0.34 eV lower, in rev-vdW-DF2 on the structures' mesh, and such structures weren't sought for themselves.", "rev-vdW-DF2": 1.87, "RPBE": 1.75, "BEEF-vdW": 1.91, "r²SCAN+rVV10": 1.83}, {"member": "Rh at 0.0 and 4.3 Å in Rh(111)", "note": "At 0.0 Å the guest lies 1.8 Å off the site, at the side of the vacancy, whose own cost these energies include. At 4.3 Å the guest lies 1.2 Å off the site, at the side of the vacancy, whose own cost these energies include.", "rev-vdW-DF2": 1.96, "RPBE": 1.84, "BEEF-vdW": 1.98, "r²SCAN+rVV10": 1.92}, {"member": "Rh at 0.0 and 4.5 Å in Rh(211)", "note": "At 0.0 Å the guest lies 1.7 Å off the site, at the side of the vacancy, whose own cost these energies include. At 4.5 Å the guest lies 1.2 Å off the site, at the side of the vacancy, whose own cost these energies include.", "rev-vdW-DF2": 1.84, "RPBE": 1.74, "BEEF-vdW": 1.88, "r²SCAN+rVV10": 1.78}, {"member": "Rh at 0.0 and 5.2 Å in Rh(110)", "note": "At 0.0 Å the guest lies 1.6 Å off the site, at the side of the vacancy, whose own cost these energies include. At 5.2 Å the guest lies 1.1 Å off the site, at the side of the vacancy, whose own cost these energies include.", "rev-vdW-DF2": 1.63, "RPBE": 1.53, "BEEF-vdW": 1.67, "r²SCAN+rVV10": 1.55}, {"member": "Rh at 0.2 and 4.3 Å in RhAl(110)", "note": "At 0.2 Å the guest lies 2.2 Å off the site, at the side of the vacancy, whose own cost these energies include. At 4.3 Å the guest lies 1.3 Å off the site, at the side of the vacancy, whose own cost these energies include.", "rev-vdW-DF2": 2.7, "RPBE": 2.77, "BEEF-vdW": 3.01, "r²SCAN+rVV10": 2.89}, {"member": "Rh at 0.5 and 3.3 Å in MnP-type RhSi(011)", "note": "At 0.5 Å the guest lies 1.2 Å off the site, at the side of the vacancy, whose own cost these energies include. At 3.3 Å the guest lies 1.3 Å off the site, at the side of the vacancy, whose own cost these energies include. The state at 0.5 Å isn't the lowest that was found. A structure with the guest over 2.4 Å from the site lies 0.25 eV lower, in rev-vdW-DF2 on the structures' mesh, and such structures weren't sought for themselves. The state at 0.8 Å isn't the lowest that was found. A structure with the guest over 2.4 Å from the site lies 0.26 eV lower, in rev-vdW-DF2 on the structures' mesh, and such structures weren't sought for themselves.", "rev-vdW-DF2": 2.72, "RPBE": 2.83, "BEEF-vdW": 3.03, "r²SCAN+rVV10": 2.93}, {"member": "Ru at 0.0 and 3.9 Å in Ru(10-15)", "note": "At 0.0 Å the guest lies 1.8 Å off the site, at the side of the vacancy, whose own cost these energies include. At 3.9 Å the guest lies 1.4 Å off the site, at the side of the vacancy, whose own cost these energies include. The state at 0.8 Å isn't the lowest that was found. A structure with the guest over 2.4 Å from the site lies 0.06 eV lower, in rev-vdW-DF2 on the structures' mesh, and such structures weren't sought for themselves. The state at 2.3 Å isn't the lowest that was found. A structure with the guest over 2.4 Å from the site lies 0.27 eV lower, in rev-vdW-DF2 on the structures' mesh, and such structures weren't sought for themselves.", "rev-vdW-DF2": 2.56, "RPBE": 2.46, "BEEF-vdW": 2.63, "r²SCAN+rVV10": 2.54}, {"member": "Ru at 0.0 and 4.2 Å in Ru(0001)", "note": "At 0.0 Å the guest lies 2.0 Å off the site, at the side of the vacancy, whose own cost these energies include. At 4.2 Å the guest lies 1.4 Å off the site, at the side of the vacancy, whose own cost these energies include.", "rev-vdW-DF2": 2.61, "RPBE": 2.49, "BEEF-vdW": 2.67, "r²SCAN+rVV10": 2.59}, {"member": "Ru at 0.0 and 4.2 Å in RuAl(110)", "note": "At 0.0 Å the guest lies 1.7 Å off the site, at the side of the vacancy, whose own cost these energies include. At 4.2 Å the guest lies 1.3 Å off the site, at the side of the vacancy, whose own cost these energies include.", "rev-vdW-DF2": 1.54, "RPBE": 1.63, "BEEF-vdW": 1.87, "r²SCAN+rVV10": 1.7}, {"member": "Ru at 0.0 and 4.4 Å in Ru(10-11)", "note": "At 0.0 Å the guest lies 2.2 Å off the site, at the side of the vacancy, whose own cost these energies include. At 4.4 Å the guest lies 1.1 Å off the site, at the side of the vacancy, whose own cost these energies include. The state at 0.3 Å isn't the lowest that was found. A structure with the guest over 2.4 Å from the site lies 0.09 eV lower, in rev-vdW-DF2 on the structures' mesh, and such structures weren't sought for themselves.", "rev-vdW-DF2": 2.6, "RPBE": 2.49, "BEEF-vdW": 2.67, "r²SCAN+rVV10": 2.59}, {"member": "Ru at 0.0 and 4.6 Å in Ru(10-10)", "note": "At 0.0 Å the guest lies 1.7 Å off the site, at the side of the vacancy, whose own cost these energies include. At 4.6 Å the guest lies 1.1 Å off the site, at the side of the vacancy, whose own cost these energies include. The state at 0.0 Å isn't the lowest that was found. A structure with the guest over 2.4 Å from the site lies 0.08 eV lower, in rev-vdW-DF2 on the structures' mesh, and such structures weren't sought for themselves.", "rev-vdW-DF2": 2.56, "RPBE": 2.46, "BEEF-vdW": 2.63, "r²SCAN+rVV10": 2.56}, {"member": "Ru at 0.2 and 4.2 Å in CsCl-type RuSi(110)", "note": "At 0.2 Å the guest lies 2.2 Å off the site, at the side of the vacancy, whose own cost these energies include. At 4.2 Å the guest lies 1.1 Å off the site, at the side of the vacancy, whose own cost these energies include.", "rev-vdW-DF2": 2.75, "RPBE": 2.85, "BEEF-vdW": 3.13, "r²SCAN+rVV10": 3.01}, {"member": "Ru at 1.3 and 4.3 Å in RuAl(100)", "note": "At 1.3 Å the guest lies 1.4 Å off the site, at the side of the vacancy, whose own cost these energies include. At 4.3 Å the guest lies 1.3 Å off the site, at the side of the vacancy, whose own cost these energies include.", "rev-vdW-DF2": 1.4, "RPBE": 1.49, "BEEF-vdW": 1.72, "r²SCAN+rVV10": 1.54}, {"member": "Sc at 0.0 and 4.8 Å in ScSi(010)", "note": "At 0.0 Å the guest lies 1.8 Å off the site, at the side of the vacancy, whose own cost these energies include. At 4.8 Å the guest lies 2.3 Å off the site, at the side of the vacancy, whose own cost these energies include. The state at 2.6 Å may be a magnet, as its test with spin gave no usable energy.", "rev-vdW-DF2": 3.09, "RPBE": 3.05, "BEEF-vdW": 3.19, "r²SCAN+rVV10": 3.21}, {"member": "Sc at 0.2 and 4.9 Å in Al₃Sc(111)", "note": "At 0.2 Å the guest lies 2.2 Å off the site, at the side of the vacancy, whose own cost these energies include. At 4.9 Å the guest lies 2.1 Å off the site, at the side of the vacancy, whose own cost these energies include. The state at 2.6 Å isn't the lowest that was found. A structure with the guest over 2.4 Å from the site lies 0.44 eV lower, in rev-vdW-DF2 on the structures' mesh, and such structures weren't sought for themselves.", "rev-vdW-DF2": 2.86, "RPBE": 2.88, "BEEF-vdW": 3.09, "r²SCAN+rVV10": 3.11}, {"member": "Si at 0.0 and 3.8 Å in CoSi₂(110)", "note": "At 0.0 Å the guest lies 1.0 Å off the site, at the side of the vacancy, whose own cost these energies include. The state at 0.0 Å isn't the lowest that was found. A structure with the guest over 2.4 Å from the site lies 0.17 eV lower, in rev-vdW-DF2 on the structures' mesh, and such structures weren't sought for themselves.", "rev-vdW-DF2": 2.03, "RPBE": 1.99, "BEEF-vdW": 2.0, "r²SCAN+rVV10": 2.2}, {"member": "Si at 0.0 and 4.2 Å in CsCl-type RuSi(110)", "note": "At 0.0 Å the guest lies 1.5 Å off the site, at the side of the vacancy, whose own cost these energies include. At 4.2 Å the guest lies 1.0 Å off the site, at the side of the vacancy, whose own cost these energies include.", "rev-vdW-DF2": 1.83, "RPBE": 1.8, "BEEF-vdW": 1.93, "r²SCAN+rVV10": 1.82}, {"member": "Si at 0.0 and 4.2 Å in MnP-type RhSi(011)", "note": "At 0.0 Å the guest lies 1.0 Å off the site, at the side of the vacancy, whose own cost these energies include. At 4.2 Å the guest lies 1.0 Å off the site, at the side of the vacancy, whose own cost these energies include.", "rev-vdW-DF2": 2.58, "RPBE": 2.56, "BEEF-vdW": 2.56, "r²SCAN+rVV10": 2.62}, {"member": "Si at 0.0 and 4.2 Å in TaSi₂(10-12)", "note": "At 0.0 Å the guest lies 1.6 Å off the site, at the side of the vacancy, whose own cost these energies include. At 4.2 Å the guest lies 1.1 Å off the site, at the side of the vacancy, whose own cost these energies include. The state at 1.9 Å isn't the lowest that was found. A structure with one of the film's atoms moved by over 1.5 Å lies 1.08 eV lower, in rev-vdW-DF2 on the structures' mesh, and such structures weren't sought for themselves.", "rev-vdW-DF2": 2.37, "RPBE": 2.43, "BEEF-vdW": 2.6, "r²SCAN+rVV10": 2.46}, {"member": "Si at 0.0 and 4.4 Å in C54-TiSi₂(111)", "note": "At 0.0 Å the guest lies 1.7 Å off the site, at the side of the vacancy, whose own cost these energies include. At 4.4 Å the guest lies 1.2 Å off the site, at the side of the vacancy, whose own cost these energies include.", "rev-vdW-DF2": 1.87, "RPBE": 1.92, "BEEF-vdW": 2.09, "r²SCAN+rVV10": 1.88}, {"member": "Si at 0.0 and 4.4 Å in CoSi(100)", "note": "At 0.0 Å the guest lies 1.2 Å off the site, at the side of the vacancy, whose own cost these energies include. At 4.4 Å the guest lies 1.0 Å off the site, at the side of the vacancy, whose own cost these energies include. The clean slab may be a magnet, as its test with spin gave no usable energy. The state at 0.0 Å may be a magnet, as its test with spin gave no usable energy.", "rev-vdW-DF2": 2.05, "RPBE": 2.09, "BEEF-vdW": 2.29, "r²SCAN+rVV10": 2.15}, {"member": "Si at 0.0 and 4.4 Å in tetragonal MoSi₂(112)", "note": "At 0.0 Å the guest lies 2.0 Å off the site, at the side of the vacancy, whose own cost these energies include. At 4.4 Å the guest lies 0.9 Å off the site, at the side of the vacancy, whose own cost these energies include. The state at 2.5 Å isn't the lowest that was found. A structure with one of the film's atoms moved by over 1.5 Å lies 0.15 eV lower, in rev-vdW-DF2 on the structures' mesh, and such structures weren't sought for themselves.", "rev-vdW-DF2": 2.37, "RPBE": 2.44, "BEEF-vdW": 2.63, "r²SCAN+rVV10": 2.43}, {"member": "Si at 0.0 and 4.4 Å in tetragonal WSi₂(112)", "note": "At 0.0 Å the guest lies 1.3 Å off the site, at the side of the vacancy, whose own cost these energies include. At 4.4 Å the guest lies 0.9 Å off the site, at the side of the vacancy, whose own cost these energies include. The state at 0.5 Å has a whole plane of the film shifted sideways by 0.3 Å, so its energy may depend on the slab's size.", "rev-vdW-DF2": 2.21, "RPBE": 2.26, "BEEF-vdW": 2.45, "r²SCAN+rVV10": 2.24}, {"member": "Si at 0.0 and 4.5 Å in IrSi(011)", "note": "At 0.0 Å the guest lies 2.1 Å off the site, at the side of the vacancy, whose own cost these energies include. At 4.5 Å the guest lies 1.1 Å off the site, at the side of the vacancy, whose own cost these energies include. The state at 4.5 Å has a whole plane of the film shifted sideways by 0.3 Å, so its energy may depend on the slab's size.", "rev-vdW-DF2": 2.77, "RPBE": 2.8, "BEEF-vdW": 2.78, "r²SCAN+rVV10": 2.85}, {"member": "Si at 0.0 and 4.5 Å in tetragonal MoSi₂(110)", "note": "At 0.0 Å the guest lies 2.3 Å off the site, at the side of the vacancy, whose own cost these energies include. At 4.5 Å the guest lies 0.9 Å off the site, at the side of the vacancy, whose own cost these energies include.", "rev-vdW-DF2": 2.27, "RPBE": 2.29, "BEEF-vdW": 2.49, "r²SCAN+rVV10": 2.37}, {"member": "Si at 0.0 and 4.6 Å in C54-TiSi₂(131)", "note": "At 0.0 Å the guest lies 1.9 Å off the site, at the side of the vacancy, whose own cost these energies include. At 4.6 Å the guest lies 1.1 Å off the site, at the side of the vacancy, whose own cost these energies include. The state at 2.8 Å isn't the lowest that was found. A structure with one of the film's atoms moved by over 1.5 Å lies 0.27 eV lower, in rev-vdW-DF2 on the structures' mesh, and such structures weren't sought for themselves.", "rev-vdW-DF2": 2.15, "RPBE": 2.19, "BEEF-vdW": 2.36, "r²SCAN+rVV10": 2.18}, {"member": "Si at 0.0 and 4.6 Å in NiSi₂(111)", "note": "At 0.0 Å the guest lies 1.1 Å off the site, at the side of the vacancy, whose own cost these energies include. At 4.6 Å the guest lies 1.1 Å off the site, at the side of the vacancy, whose own cost these energies include. The state at 0.0 Å isn't the lowest that was found. A structure with the guest over 2.4 Å from the site lies 0.10 eV lower, in rev-vdW-DF2 on the structures' mesh, and such structures weren't sought for themselves.", "rev-vdW-DF2": 1.05, "RPBE": 1.14, "BEEF-vdW": 1.17, "r²SCAN+rVV10": 1.07}, {"member": "Si at 0.0 and 4.9 Å in NiSi(111)", "note": "At 0.0 Å the guest lies 1.9 Å off the site, at the side of the vacancy, whose own cost these energies include. At 4.9 Å the guest lies 0.9 Å off the site, at the side of the vacancy, whose own cost these energies include.", "rev-vdW-DF2": 1.67, "RPBE": 1.62, "BEEF-vdW": 1.67, "r²SCAN+rVV10": 1.62}, {"member": "Si at 0.0 and 5.0 Å in NiSi(010)", "note": "At 0.0 Å the guest lies 1.4 Å off the site, at the side of the vacancy, whose own cost these energies include. At 5.0 Å the guest lies 0.9 Å off the site, at the side of the vacancy, whose own cost these energies include. The state at 1.6 Å isn't the lowest that was found. A structure with one of the film's atoms moved by over 1.5 Å lies 0.07 eV lower, in rev-vdW-DF2 on the structures' mesh, and such structures weren't sought for themselves.", "rev-vdW-DF2": 1.57, "RPBE": 1.54, "BEEF-vdW": 1.6, "r²SCAN+rVV10": 1.52}, {"member": "Si at 0.0 and 5.0 Å in TiSi(210)", "note": "At 0.0 Å the guest lies 1.4 Å off the site, at the side of the vacancy, whose own cost these energies include. At 5.0 Å the guest lies 1.0 Å off the site, at the side of the vacancy, whose own cost these energies include.", "rev-vdW-DF2": 1.84, "RPBE": 1.87, "BEEF-vdW": 2.0, "r²SCAN+rVV10": 1.94}, {"member": "Si at 0.0 and 5.1 Å in Ti₅Si₃(0001)", "note": "At 0.0 Å the guest lies 1.0 Å off the site, at the side of the vacancy, whose own cost these energies include. At 5.1 Å the guest lies 1.2 Å off the site, at the side of the vacancy, whose own cost these energies include. The state at 0.0 Å wasn't fully relaxed, and has a force of 0.07 eV/Å. The state at 0.0 Å isn't the lowest that was found. A structure with the guest over 2.4 Å from the site lies 0.52 eV lower, in rev-vdW-DF2 on the structures' mesh, and such structures weren't sought for themselves.", "rev-vdW-DF2": 2.96, "RPBE": 3.0, "BEEF-vdW": 3.11, "r²SCAN+rVV10": 3.12}, {"member": "Si at 0.0 and 5.4 Å in C49-TiSi₂(021)", "note": "At 0.0 Å the guest lies 1.7 Å off the site, at the side of the vacancy, whose own cost these energies include. At 5.4 Å the guest lies 1.2 Å off the site, at the side of the vacancy, whose own cost these energies include.", "rev-vdW-DF2": 1.47, "RPBE": 1.5, "BEEF-vdW": 1.65, "r²SCAN+rVV10": 1.42}, {"member": "Si at 0.0 and 5.6 Å in ZrSi₂(021)", "note": "At 0.0 Å the guest lies 1.8 Å off the site, at the side of the vacancy, whose own cost these energies include. At 5.6 Å the guest lies 1.2 Å off the site, at the side of the vacancy, whose own cost these energies include.", "rev-vdW-DF2": 1.59, "RPBE": 1.6, "BEEF-vdW": 1.71, "r²SCAN+rVV10": 1.52}, {"member": "Si at 0.0 and 6.1 Å in CoSi₂(111)", "note": "At 0.0 Å the guest lies 1.0 Å off the site, at the side of the vacancy, whose own cost these energies include. At 6.1 Å the guest lies 1.1 Å off the site, at the side of the vacancy, whose own cost these energies include. The state at 0.0 Å isn't the lowest that was found. A structure with the guest over 2.4 Å from the site lies 0.21 eV lower, in rev-vdW-DF2 on the structures' mesh, and such structures weren't sought for themselves. The state at 1.5 Å isn't the lowest that was found. A structure with the guest over 2.4 Å from the site lies 0.37 eV lower, in rev-vdW-DF2 on the structures' mesh, and such structures weren't sought for themselves.", "rev-vdW-DF2": 2.14, "RPBE": 2.1, "BEEF-vdW": 2.18, "r²SCAN+rVV10": 2.33}, {"member": "Si at 0.6 and 3.5 Å in δ-Ni₂Si(100)", "note": "At 0.6 Å the guest lies 1.5 Å off the site, at the side of the vacancy, whose own cost these energies include. At 3.5 Å the guest lies 1.0 Å off the site, at the side of the vacancy, whose own cost these energies include. The clean slab may be a magnet, as its test with spin gave no usable energy.", "rev-vdW-DF2": 2.06, "RPBE": 2.03, "BEEF-vdW": 2.12, "r²SCAN+rVV10": 2.08}, {"member": "Ta at 0.8 and 4.2 Å in TaSi₂(10-12)", "note": "At 4.2 Å the guest lies 1.5 Å off the site, at the side of the vacancy, whose own cost these energies include. The state at 1.2 Å isn't the lowest that was found. A structure with the guest over 2.4 Å from the site lies 0.65 eV lower, in rev-vdW-DF2 on the structures' mesh, and such structures weren't sought for themselves.", "rev-vdW-DF2": 3.93, "RPBE": 4.0, "BEEF-vdW": 4.28, "r²SCAN+rVV10": 4.28}, {"member": "Ti at 0.0 and 4.5 Å in Ti(0001)", "note": "At 0.0 Å the guest lies 2.0 Å off the site, at the side of the vacancy, whose own cost these energies include. At 4.5 Å the guest lies 2.1 Å off the site, at the side of the vacancy, whose own cost these energies include. The clean slab is 0.02 eV lower with spin in rev-vdW-DF2, with a moment of 5.1 μB. Every method's energy includes that gain, and the structure wasn't relaxed with it. The state at 0.0 Å isn't the lowest that was found. A structure with the guest over 2.4 Å from the site lies 0.41 eV lower, in rev-vdW-DF2 on the structures' mesh, and such structures weren't sought for themselves. The state at 2.2 Å has a whole plane of the film shifted sideways by 0.3 Å, so its energy may depend on the slab's size. The state at 2.2 Å isn't the lowest that was found. A structure with one of the film's atoms moved by over 1.5 Å lies 1.07 eV lower, in rev-vdW-DF2 on the structures' mesh, and such structures weren't sought for themselves.", "rev-vdW-DF2": 1.31, "RPBE": 1.47, "BEEF-vdW": 1.56, "r²SCAN+rVV10": 1.48}, {"member": "Ti at 0.2 and 4.2 Å in TiN(100)", "note": "At 0.2 Å the guest lies 1.3 Å off the site, at the side of the vacancy, whose own cost these energies include. At 4.2 Å the guest lies 1.0 Å off the site, at the side of the vacancy, whose own cost these energies include. The state at 4.2 Å may be a magnet, as its test with spin gave no usable energy.", "rev-vdW-DF2": 3.97, "RPBE": 3.44, "BEEF-vdW": 3.6, "r²SCAN+rVV10": 3.79}, {"member": "Ti at 0.4 and 5.1 Å in TiSi(210)", "note": "At 0.4 Å the guest lies 2.1 Å off the site, at the side of the vacancy, whose own cost these energies include. At 5.1 Å the guest lies 2.0 Å off the site, at the side of the vacancy, whose own cost these energies include.", "rev-vdW-DF2": 3.19, "RPBE": 3.26, "BEEF-vdW": 3.44, "r²SCAN+rVV10": 3.45}, {"member": "Ti at 1.0 and 4.5 Å in C49-TiSi₂(021)", "note": "At 1.0 Å the guest lies 2.3 Å off the site, at the side of the vacancy, whose own cost these energies include. At 4.5 Å the guest lies 1.9 Å off the site, at the side of the vacancy, whose own cost these energies include. The state at 1.0 Å isn't the lowest that was found. A structure with the guest over 2.4 Å from the site lies 0.68 eV lower, in rev-vdW-DF2 on the structures' mesh, and such structures weren't sought for themselves. The state at 1.3 Å isn't the lowest that was found. A structure with the guest over 2.4 Å from the site lies 0.22 eV lower, in rev-vdW-DF2 on the structures' mesh, and such structures weren't sought for themselves.", "rev-vdW-DF2": 3.69, "RPBE": 3.71, "BEEF-vdW": 3.92, "r²SCAN+rVV10": 3.95}, {"member": "Ti at 1.0 and 4.7 Å in C54-TiSi₂(111)", "note": "At 1.0 Å the guest lies 2.1 Å off the site, at the side of the vacancy, whose own cost these energies include. At 4.7 Å the guest lies 1.6 Å off the site, at the side of the vacancy, whose own cost these energies include. The state at 1.8 Å isn't the lowest that was found. A structure with the guest over 2.4 Å from the site lies 0.24 eV lower, in rev-vdW-DF2 on the structures' mesh, and such structures weren't sought for themselves.", "rev-vdW-DF2": 3.89, "RPBE": 3.91, "BEEF-vdW": 4.13, "r²SCAN+rVV10": 4.12}, {"member": "W at 0.0 and 4.4 Å in W(110)", "note": "At 0.0 Å the guest lies 1.7 Å off the site, at the side of the vacancy, whose own cost these energies include. At 4.4 Å the guest lies 1.3 Å off the site, at the side of the vacancy, whose own cost these energies include. The state at 0.0 Å isn't the lowest that was found. A structure with the guest over 2.4 Å from the site lies 0.16 eV lower, in rev-vdW-DF2 on the structures' mesh, and such structures weren't sought for themselves.", "rev-vdW-DF2": 3.01, "RPBE": 3.02, "BEEF-vdW": 3.29, "r²SCAN+rVV10": 3.28}, {"member": "W at 0.0 and 4.6 Å in W(100)", "note": "At 0.0 Å the guest lies 1.2 Å off the site, at the side of the vacancy, whose own cost these energies include. At 4.6 Å the guest lies 1.3 Å off the site, at the side of the vacancy, whose own cost these energies include. The state at 0.0 Å isn't the lowest that was found. A structure with the guest over 2.4 Å from the site lies 0.09 eV lower, in rev-vdW-DF2 on the structures' mesh, and such structures weren't sought for themselves. The state at 1.5 Å isn't the lowest that was found. A structure with one of the film's atoms moved by over 1.5 Å lies 2.50 eV lower, in rev-vdW-DF2 on the structures' mesh, and such structures weren't sought for themselves.", "rev-vdW-DF2": 3.39, "RPBE": 3.39, "BEEF-vdW": 3.65, "r²SCAN+rVV10": 3.63}, {"member": "W at 1.2 and 5.1 Å in tetragonal WSi₂(112)", "note": "At 1.2 Å the guest lies 1.8 Å off the site, at the side of the vacancy, whose own cost these energies include. At 5.1 Å the guest lies 1.2 Å off the site, at the side of the vacancy, whose own cost these energies include. The state at 1.2 Å isn't the lowest that was found. A structure with the guest over 2.4 Å from the site lies 0.44 eV lower, in rev-vdW-DF2 on the structures' mesh, and such structures weren't sought for themselves.", "rev-vdW-DF2": 3.28, "RPBE": 3.37, "BEEF-vdW": 3.63, "r²SCAN+rVV10": 3.59}, {"member": "Zr at 1.1 and 4.6 Å in ZrSi₂(021)", "note": "At 1.1 Å the guest lies 1.8 Å off the site, at the side of the vacancy, whose own cost these energies include. At 4.6 Å the guest lies 1.9 Å off the site, at the side of the vacancy, whose own cost these energies include. The state at 1.1 Å isn't the lowest that was found. A structure with the guest over 2.4 Å from the site lies 0.90 eV lower, in rev-vdW-DF2 on the structures' mesh, and such structures weren't sought for themselves.", "rev-vdW-DF2": 4.47, "RPBE": 4.45, "BEEF-vdW": 4.65, "r²SCAN+rVV10": 4.75}]}, {"quantity": "the energy at the outer site over that at the inner, in eV", "methods_and_checks": ["Plane-wave PAW DFT in VASP 6.6.1, with its usual datasets at 450 eV. rev-vdW-DF2 made the structures, from the proposals of the learned potential PET-MAD. RPBE, BEEF-vdW and r²SCAN+rVV10 are single points on those, with all lengths scaled to each one's own lattice. The face is an ideal one, in a small cell with no other defect, and energies are electronic unless they say otherwise. The outer site is that element's outermost, and the inner one the deepest that was calculated on the same sublattice, each with its depth under the face's outermost atoms. B, C, N, O, P, S, the halogens, Ga, As, In and Sb are counted from their hydrides less H2, H from H2, Mn from its free atom, and the rest from their solids. Our check against measurements, mostly quoted ones, had only lone atoms in pure metals, with no halogen and only two on a lattice site. It added the interstitials' zero-point energies. For the deepest H's energy against the enthalpy of solution in the bulk, in 14 cases (H), rev-vdW-DF2 was off by a mean 0.11 eV (24% of their mean size), and by 21% in the changes between them, which met our mark. The first figure is 42% in RPBE, 52% in BEEF-vdW and 23% in r²SCAN+rVV10. For the face's state against the deepest, beside the enthalpy of segregation, in 15 cases (C, S, Si and H), rev-vdW-DF2 was off by a mean 0.29 eV (23% of their mean size), and by 56% in the changes between them, which missed our mark. The first figure is 25% in RPBE, 25% in BEEF-vdW and 30% in r²SCAN+rVV10. Those on a lattice site were off by 0.70 eV (50%) and 0.75 eV (79%), against measurements that we had marked beforehand as weak."], "members": [{"member": "Al at 0.0 and 4.2 Å in NiAl(110)", "note": "At 0.0 Å the guest lies 2.4 Å off the site, at the side of the vacancy, whose own cost these energies include. At 4.2 Å the guest lies 1.2 Å off the site, at the side of the vacancy, whose own cost these energies include.", "RPBE": -0.75, "r²SCAN+rVV10": -0.76}, {"member": "Al at 0.0 and 4.2 Å in RuAl(110)", "note": "At 0.0 Å the guest lies 1.7 Å off the site, at the side of the vacancy, whose own cost these energies include. At 4.2 Å the guest lies 1.1 Å off the site, at the side of the vacancy, whose own cost these energies include. The state at 2.1 Å isn't the lowest that was found.", "rev-vdW-DF2": -1.36, "RPBE": -1.35, "BEEF-vdW": -1.45, "r²SCAN+rVV10": -1.47}, {"member": "Al at 0.0 and 4.3 Å in RhAl(110)", "note": "At 0.0 Å the guest lies 1.6 Å off the site, at the side of the vacancy, whose own cost these energies include. At 4.3 Å the guest lies 1.1 Å off the site, at the side of the vacancy, whose own cost these energies include.", "rev-vdW-DF2": -0.39, "RPBE": -0.47, "BEEF-vdW": -0.55, "r²SCAN+rVV10": -0.44}, {"member": "Al at 0.0 and 4.4 Å in IrAl(110)", "note": "At 0.0 Å the guest lies 1.6 Å off the site, at the side of the vacancy, whose own cost these energies include. At 4.4 Å the guest lies 1.0 Å off the site, at the side of the vacancy, whose own cost these energies include.", "rev-vdW-DF2": -0.04, "RPBE": -0.13, "BEEF-vdW": -0.21, "r²SCAN+rVV10": -0.04}, {"member": "Al at 0.0 and 4.7 Å in Al(111)", "note": "At 0.0 Å the guest lies 2.1 Å off the site, at the side of the vacancy, whose own cost these energies include. At 4.7 Å the guest lies 1.5 Å off the site, at the side of the vacancy, whose own cost these energies include.", "rev-vdW-DF2": -0.5, "RPBE": -0.51, "BEEF-vdW": -0.66, "r²SCAN+rVV10": -0.6}, {"member": "Al at 0.0 and 4.7 Å in θ-CuAl₂(001)", "note": "At 0.0 Å the guest lies 2.2 Å off the site, at the side of the vacancy, whose own cost these energies include. At 4.7 Å the guest lies 1.7 Å off the site, at the side of the vacancy, whose own cost these energies include. The state at 0.0 Å isn't the lowest that was found. A structure with the guest over 2.4 Å from the site lies 0.09 eV lower, in rev-vdW-DF2 on the structures' mesh, and such structures weren't sought for themselves.", "rev-vdW-DF2": -0.94, "RPBE": -0.97, "r²SCAN+rVV10": -1.04}, {"member": "Al at 0.0 and 4.9 Å in Al₃Sc(111)", "note": "At 0.0 Å the guest lies 2.4 Å off the site, at the side of the vacancy, whose own cost these energies include. At 4.9 Å the guest lies 1.4 Å off the site, at the side of the vacancy, whose own cost these energies include. The state at 0.0 Å isn't the lowest that was found. A structure with the guest over 2.4 Å from the site lies 0.05 eV lower, in rev-vdW-DF2 on the structures' mesh, and such structures weren't sought for themselves. The state at 2.5 Å isn't the lowest that was found. A structure with the guest over 2.4 Å from the site lies 0.12 eV lower, in rev-vdW-DF2 on the structures' mesh, and such structures weren't sought for themselves.", "rev-vdW-DF2": -0.83, "RPBE": -0.85, "r²SCAN+rVV10": -0.99}, {"member": "Al at 0.0 and 5.3 Å in Al₃Ta(110)", "note": "At 0.0 Å the guest lies 1.7 Å off the site, at the side of the vacancy, whose own cost these energies include. At 5.3 Å the guest lies 1.2 Å off the site, at the side of the vacancy, whose own cost these energies include.", "rev-vdW-DF2": -1.32, "RPBE": -1.32, "BEEF-vdW": -1.47, "r²SCAN+rVV10": -1.5}, {"member": "Al at 0.0 and 5.4 Å in Al₃Ti(110)", "note": "At 0.0 Å the guest lies 1.8 Å off the site, at the side of the vacancy, whose own cost these energies include. At 5.4 Å the guest lies 1.4 Å off the site, at the side of the vacancy, whose own cost these energies include.", "rev-vdW-DF2": -1.25, "RPBE": -1.26, "BEEF-vdW": -1.42, "r²SCAN+rVV10": -1.39}, {"member": "Al at 0.0 and 5.5 Å in γ-TiAl(110)", "note": "At 0.0 Å the guest lies 2.3 Å off the site, at the side of the vacancy, whose own cost these energies include. At 5.5 Å the guest lies 1.5 Å off the site, at the side of the vacancy, whose own cost these energies include.", "rev-vdW-DF2": -1.3, "RPBE": -1.33, "BEEF-vdW": -1.45, "r²SCAN+rVV10": -1.46}, {"member": "Al at 0.0 and 5.7 Å in NiAl(100)", "note": "At 0.0 Å the guest lies 1.2 Å off the site, at the side of the vacancy, whose own cost these energies include. At 5.7 Å the guest lies 1.1 Å off the site, at the side of the vacancy, whose own cost these energies include. The clean slab may be a magnet, as its test with spin gave no usable energy. The state at 0.0 Å isn't the lowest that was found. A structure with the guest over 2.4 Å from the site lies 0.44 eV lower, in rev-vdW-DF2 on the structures' mesh, and such structures weren't sought for themselves.", "rev-vdW-DF2": -1.82, "RPBE": -1.79, "BEEF-vdW": -1.9, "r²SCAN+rVV10": -2.01}, {"member": "Al at 0.0 and 5.8 Å in RuAl(100)", "note": "At 0.0 Å the guest lies 0.9 Å off the site, at the side of the vacancy, whose own cost these energies include. At 5.8 Å the guest lies 1.1 Å off the site, at the side of the vacancy, whose own cost these energies include.", "rev-vdW-DF2": -2.21, "RPBE": -2.11, "BEEF-vdW": -2.25, "r²SCAN+rVV10": -2.29}, {"member": "Co at 0.0 and 3.8 Å in CoSi₂(110)", "note": "At 0.0 Å the guest lies 2.3 Å off the site, at the side of the vacancy, whose own cost these energies include. At 3.8 Å the guest lies 1.0 Å off the site, at the side of the vacancy, whose own cost these energies include.", "rev-vdW-DF2": -1.33, "RPBE": -1.25, "BEEF-vdW": -1.36, "r²SCAN+rVV10": -1.47}, {"member": "Co at 0.0 and 4.0 Å in Co(0001)", "note": "At 0.0 Å the guest lies 1.8 Å off the site, at the side of the vacancy, whose own cost these energies include. At 4.0 Å the guest lies 1.1 Å off the site, at the side of the vacancy, whose own cost these energies include. The state at 0.0 Å isn't the lowest that was found. A structure with the guest over 2.4 Å from the site lies 0.15 eV lower, in rev-vdW-DF2 on the structures' mesh, and such structures weren't sought for themselves.", "rev-vdW-DF2": -0.92, "RPBE": -0.86, "BEEF-vdW": -0.99}, {"member": "Co at 0.1 and 4.3 Å in CoSi(100)", "note": "At 0.1 Å the guest lies 2.4 Å off the site, at the side of the vacancy, whose own cost these energies include. At 4.3 Å the guest lies 1.4 Å off the site, at the side of the vacancy, whose own cost these energies include. The clean slab may be a magnet, as its test with spin gave no usable energy.", "rev-vdW-DF2": -1.36, "RPBE": -1.29, "BEEF-vdW": -1.53, "r²SCAN+rVV10": -1.47}, {"member": "Cu at 0.0 and 3.7 Å in Cu(110)", "note": "At 0.0 Å the guest lies 1.9 Å off the site, at the side of the vacancy, whose own cost these energies include. At 3.7 Å the guest lies 1.7 Å off the site, at the side of the vacancy, whose own cost these energies include. The state at 0.0 Å isn't the lowest that was found. A structure with the guest over 2.4 Å from the site lies 0.05 eV lower, in rev-vdW-DF2 on the structures' mesh, and such structures weren't sought for themselves. The state at 1.2 Å isn't the lowest that was found. A structure with one of the film's atoms moved by over 1.5 Å lies 0.71 eV lower, in rev-vdW-DF2 on the structures' mesh, and such structures weren't sought for themselves.", "rev-vdW-DF2": -1.13, "BEEF-vdW": -1.08, "r²SCAN+rVV10": -1.24}, {"member": "Cu at 0.0 and 4.1 Å in Cu(111)", "note": "At 0.0 Å the guest lies 1.1 Å off the site, at the side of the vacancy, whose own cost these energies include. At 4.1 Å the guest lies 1.7 Å off the site, at the side of the vacancy, whose own cost these energies include. The state at 0.0 Å isn't the lowest that was found. A structure with the guest over 2.4 Å from the site lies 0.44 eV lower, in rev-vdW-DF2 on the structures' mesh, and such structures weren't sought for themselves. The state at 2.1 Å isn't the lowest that was found. A structure with the guest over 2.4 Å from the site lies 0.62 eV lower, in rev-vdW-DF2 on the structures' mesh, and such structures weren't sought for themselves.", "rev-vdW-DF2": -0.29, "RPBE": -0.22, "BEEF-vdW": -0.28, "r²SCAN+rVV10": -0.28}, {"member": "Cu at 0.0 and 5.4 Å in Cu(100)", "note": "At 0.0 Å the guest lies 2.2 Å off the site, at the side of the vacancy, whose own cost these energies include. At 5.4 Å the guest lies 1.7 Å off the site, at the side of the vacancy, whose own cost these energies include.", "rev-vdW-DF2": -0.96, "BEEF-vdW": -0.91, "r²SCAN+rVV10": -1.07}, {"member": "Cu at 1.0 and 3.5 Å in θ-CuAl₂(001)", "note": "At 1.0 Å the guest lies 2.0 Å off the site, at the side of the vacancy, whose own cost these energies include. At 3.5 Å the guest lies 1.1 Å off the site, at the side of the vacancy, whose own cost these energies include.", "rev-vdW-DF2": -0.43, "RPBE": -0.42, "BEEF-vdW": -0.5, "r²SCAN+rVV10": -0.42}, {"member": "Ir at 0.0 and 3.8 Å in Ir(100)", "note": "At 0.0 Å the guest lies 1.1 Å off the site, at the side of the vacancy, whose own cost these energies include. At 3.8 Å the guest lies 1.2 Å off the site, at the side of the vacancy, whose own cost these energies include. The state at 0.0 Å isn't the lowest that was found. A structure with the guest over 2.4 Å from the site lies 0.72 eV lower, in rev-vdW-DF2 on the structures' mesh, and such structures weren't sought for themselves. The state at 1.8 Å isn't the lowest that was found. A structure with the guest over 2.4 Å from the site lies 0.73 eV lower, in rev-vdW-DF2 on the structures' mesh, and such structures weren't sought for themselves.", "rev-vdW-DF2": -1.22, "RPBE": -1.1, "BEEF-vdW": -1.22, "r²SCAN+rVV10": -1.22}, {"member": "Ir at 0.0 and 4.4 Å in Ir(111)", "note": "At 0.0 Å the guest lies 1.9 Å off the site, at the side of the vacancy, whose own cost these energies include. At 4.4 Å the guest lies 1.3 Å off the site, at the side of the vacancy, whose own cost these energies include.", "rev-vdW-DF2": -1.08, "RPBE": -0.95}, {"member": "Ir at 0.0 and 4.6 Å in Ir(211)", "note": "At 0.0 Å the guest lies 1.7 Å off the site, at the side of the vacancy, whose own cost these energies include. At 4.6 Å the guest lies 1.2 Å off the site, at the side of the vacancy, whose own cost these energies include. The state at 0.7 Å isn't the lowest that was found. A structure with the guest over 2.4 Å from the site lies 0.19 eV lower, in rev-vdW-DF2 on the structures' mesh, and such structures weren't sought for themselves. The state at 2.2 Å isn't the lowest that was found. A structure with the guest over 2.4 Å from the site lies 0.74 eV lower, in rev-vdW-DF2 on the structures' mesh, and such structures weren't sought for themselves.", "rev-vdW-DF2": -2.29, "RPBE": -2.09, "BEEF-vdW": -2.24, "r²SCAN+rVV10": -2.32}, {"member": "Ir at 0.3 and 4.4 Å in IrAl(110)", "note": "At 0.3 Å the guest lies 2.4 Å off the site, at the side of the vacancy, whose own cost these energies include. At 4.4 Å the guest lies 1.3 Å off the site, at the side of the vacancy, whose own cost these energies include.", "rev-vdW-DF2": -1.1, "r²SCAN+rVV10": -1.17}, {"member": "Ir at 0.6 and 3.5 Å in IrSi(011)", "note": "At 0.6 Å the guest lies 1.1 Å off the site, at the side of the vacancy, whose own cost these energies include. At 3.5 Å the guest lies 1.3 Å off the site, at the side of the vacancy, whose own cost these energies include. The state at 0.6 Å isn't the lowest that was found. A structure with the guest over 2.4 Å from the site lies 0.87 eV lower, in rev-vdW-DF2 on the structures' mesh, and such structures weren't sought for themselves. The state at 0.8 Å isn't the lowest that was found. A structure with the guest over 2.4 Å from the site lies 0.21 eV lower, in rev-vdW-DF2 on the structures' mesh, and such structures weren't sought for themselves.", "rev-vdW-DF2": 0.05, "RPBE": 0.24, "BEEF-vdW": 0.1, "r²SCAN+rVV10": 0.18}, {"member": "Mo at 0.0 and 4.0 Å in Mo(321)", "note": "At 0.0 Å the guest lies 2.4 Å off the site, at the side of the vacancy, whose own cost these energies include. At 4.0 Å the guest lies 1.3 Å off the site, at the side of the vacancy, whose own cost these energies include. The state at 0.7 Å isn't the lowest that was found. A structure with the guest over 2.4 Å from the site lies 0.13 eV lower, in rev-vdW-DF2 on the structures' mesh, and such structures weren't sought for themselves. The state at 2.3 Å isn't the lowest that was found. A structure with one of the film's atoms moved by over 1.5 Å lies 2.91 eV lower, in rev-vdW-DF2 on the structures' mesh, and such structures weren't sought for themselves.", "rev-vdW-DF2": -2.81, "RPBE": -2.76, "BEEF-vdW": -2.95, "r²SCAN+rVV10": -3.09}, {"member": "Mo at 0.0 and 4.4 Å in Mo(110)", "note": "At 0.0 Å the guest lies 1.7 Å off the site, at the side of the vacancy, whose own cost these energies include. At 4.4 Å the guest lies 1.3 Å off the site, at the side of the vacancy, whose own cost these energies include. The state at 0.0 Å isn't the lowest that was found. A structure with the guest over 2.4 Å from the site lies 0.15 eV lower, in rev-vdW-DF2 on the structures' mesh, and such structures weren't sought for themselves. The state at 2.1 Å isn't the lowest that was found. A structure with the guest over 2.4 Å from the site lies 0.39 eV lower, in rev-vdW-DF2 on the structures' mesh, and such structures weren't sought for themselves.", "rev-vdW-DF2": -1.67, "RPBE": -1.62, "BEEF-vdW": -1.8, "r²SCAN+rVV10": -1.8}, {"member": "Mo at 0.0 and 4.6 Å in Mo(100)", "note": "At 0.0 Å the guest lies 1.5 Å off the site, at the side of the vacancy, whose own cost these energies include. At 4.6 Å the guest lies 1.2 Å off the site, at the side of the vacancy, whose own cost these energies include. The state at 0.0 Å isn't the lowest that was found. A structure with the guest over 2.4 Å from the site lies 0.16 eV lower, in rev-vdW-DF2 on the structures' mesh, and such structures weren't sought for themselves. The state at 1.4 Å isn't the lowest that was found. A structure with one of the film's atoms moved by over 1.5 Å lies 1.57 eV lower, in rev-vdW-DF2 on the structures' mesh, and such structures weren't sought for themselves.", "rev-vdW-DF2": -3.0, "RPBE": -2.91, "BEEF-vdW": -3.06, "r²SCAN+rVV10": -3.22}, {"member": "Mo at 0.1 and 4.6 Å in tetragonal MoSi₂(110)", "note": "At 0.1 Å the guest lies 2.1 Å off the site, at the side of the vacancy, whose own cost these energies include. At 4.6 Å the guest lies 1.4 Å off the site, at the side of the vacancy, whose own cost these energies include.", "rev-vdW-DF2": -2.87, "RPBE": -2.77, "BEEF-vdW": -3.04, "r²SCAN+rVV10": -3.09}, {"member": "Mo at 0.6 and 4.1 Å in Mo₃Si(110)", "note": "At 0.6 Å the guest lies 1.6 Å off the site, at the side of the vacancy, whose own cost these energies include. At 4.1 Å the guest lies 1.3 Å off the site, at the side of the vacancy, whose own cost these energies include.", "rev-vdW-DF2": -0.55, "RPBE": -0.43, "BEEF-vdW": -0.55, "r²SCAN+rVV10": -0.53}, {"member": "Mo at 1.1 and 5.0 Å in tetragonal MoSi₂(112)", "note": "At 1.1 Å the guest lies 2.4 Å off the site, at the side of the vacancy, whose own cost these energies include. At 5.0 Å the guest lies 1.5 Å off the site, at the side of the vacancy, whose own cost these energies include. The state at 1.1 Å isn't the lowest that was found. A structure with the guest over 2.4 Å from the site lies 0.39 eV lower, in rev-vdW-DF2 on the structures' mesh, and such structures weren't sought for themselves.", "RPBE": -0.8, "BEEF-vdW": -1.08, "r²SCAN+rVV10": -0.95}, {"member": "Mo at 1.2 and 4.6 Å in hexagonal MoSi₂(10-11)", "note": "At 1.2 Å the guest lies 2.2 Å off the site, at the side of the vacancy, whose own cost these energies include. At 4.6 Å the guest lies 1.4 Å off the site, at the side of the vacancy, whose own cost these energies include. The state at 1.2 Å isn't the lowest that was found. A structure with the guest over 2.4 Å from the site lies 0.39 eV lower, in rev-vdW-DF2 on the structures' mesh, and such structures weren't sought for themselves. The state at 1.7 Å isn't the lowest that was found. A structure with the guest over 2.4 Å from the site lies 0.27 eV lower, in rev-vdW-DF2 on the structures' mesh, and such structures weren't sought for themselves.", "rev-vdW-DF2": -1.17, "RPBE": -1.23, "BEEF-vdW": -1.4, "r²SCAN+rVV10": -1.34}, {"member": "N at 0.0 and 4.8 Å in ε-TaN(10-11)", "note": "At 0.0 Å the guest lies 1.7 Å off the site, at the side of the vacancy, whose own cost these energies include. The state at 2.4 Å isn't the lowest that was found. A structure with the guest over 2.4 Å from the site lies 0.60 eV lower, in rev-vdW-DF2 on the structures' mesh, and such structures weren't sought for themselves.", "rev-vdW-DF2": -1.5, "RPBE": -1.25, "BEEF-vdW": -1.38, "r²SCAN+rVV10": -1.6}, {"member": "Nb at 0.0 and 4.6 Å in Nb(110)", "note": "At 0.0 Å the guest lies 1.5 Å off the site, at the side of the vacancy, whose own cost these energies include. At 4.6 Å the guest lies 1.4 Å off the site, at the side of the vacancy, whose own cost these energies include. The state at 0.0 Å isn't the lowest that was found. A structure with the guest over 2.4 Å from the site lies 0.25 eV lower, in rev-vdW-DF2 on the structures' mesh, and such structures weren't sought for themselves. The state at 2.2 Å isn't the lowest that was found. A structure with one of the film's atoms moved by over 1.5 Å lies 1.25 eV lower, in rev-vdW-DF2 on the structures' mesh, and such structures weren't sought for themselves.", "rev-vdW-DF2": -1.43, "RPBE": -1.41, "BEEF-vdW": -1.54, "r²SCAN+rVV10": -1.5}, {"member": "Ni at 0.0 and 4.0 Å in Ni(111)", "note": "At 0.0 Å the guest lies 2.0 Å off the site, at the side of the vacancy, whose own cost these energies include. At 4.0 Å the guest lies 1.5 Å off the site, at the side of the vacancy, whose own cost these energies include. The state at 0.0 Å isn't the lowest that was found. A structure with the guest over 2.4 Å from the site lies 0.13 eV lower, in rev-vdW-DF2 on the structures' mesh, and such structures weren't sought for themselves.", "rev-vdW-DF2": -0.73, "RPBE": -0.66, "r²SCAN+rVV10": -0.73}, {"member": "Ni at 0.0 and 4.4 Å in δ-Ni₂Si(100)", "note": "At 0.0 Å the guest lies 2.4 Å off the site, at the side of the vacancy, whose own cost these energies include. At 4.4 Å the guest lies 1.2 Å off the site, at the side of the vacancy, whose own cost these energies include. The clean slab may be a magnet, as its test with spin gave no usable energy.", "rev-vdW-DF2": -1.48, "RPBE": -1.39, "BEEF-vdW": -1.54, "r²SCAN+rVV10": -1.59}, {"member": "Ni at 0.0 and 5.2 Å in Ni(100)", "note": "At 0.0 Å the guest lies 2.1 Å off the site, at the side of the vacancy, whose own cost these energies include. At 5.2 Å the guest lies 1.4 Å off the site, at the side of the vacancy, whose own cost these energies include.", "rev-vdW-DF2": -1.21, "RPBE": -1.14, "BEEF-vdW": -1.21, "r²SCAN+rVV10": -1.41}, {"member": "Ni at 0.2 and 4.2 Å in NiAl(110)", "note": "At 0.2 Å the guest lies 2.0 Å off the site, at the side of the vacancy, whose own cost these energies include. At 4.2 Å the guest lies 1.2 Å off the site, at the side of the vacancy, whose own cost these energies include.", "rev-vdW-DF2": -0.75, "RPBE": -0.69, "BEEF-vdW": -0.8, "r²SCAN+rVV10": -0.85}, {"member": "Ni at 0.3 and 4.0 Å in NiSi(111)", "note": "At 0.3 Å the guest lies 2.3 Å off the site, at the side of the vacancy, whose own cost these energies include. At 4.0 Å the guest lies 1.2 Å off the site, at the side of the vacancy, whose own cost these energies include. The state at 0.5 Å isn't the lowest that was found. A structure with the guest over 2.4 Å from the site lies 0.32 eV lower, in rev-vdW-DF2 on the structures' mesh, and such structures weren't sought for themselves.", "rev-vdW-DF2": -1.43, "RPBE": -1.49, "BEEF-vdW": -1.66, "r²SCAN+rVV10": -1.61}, {"member": "Ni at 1.4 and 4.3 Å in NiAl(100)", "note": "At 1.4 Å the guest lies 1.2 Å off the site, at the side of the vacancy, whose own cost these energies include. At 4.3 Å the guest lies 1.3 Å off the site, at the side of the vacancy, whose own cost these energies include. The clean slab may be a magnet, as its test with spin gave no usable energy. The state at 1.4 Å isn't the lowest that was found. A structure with the guest over 2.4 Å from the site lies 0.71 eV lower, in rev-vdW-DF2 on the structures' mesh, and such structures weren't sought for themselves. The state at 4.3 Å may be a magnet, as its test with spin gave no usable energy.", "rev-vdW-DF2": -0.27, "RPBE": -0.26, "BEEF-vdW": -0.29, "r²SCAN+rVV10": -0.23}, {"member": "Pd at 0.0 and 3.9 Å in Pd(100)", "note": "At 0.0 Å the guest lies 2.2 Å off the site, at the side of the vacancy, whose own cost these energies include. At 3.9 Å the guest lies 1.4 Å off the site, at the side of the vacancy, whose own cost these energies include.", "rev-vdW-DF2": -0.8, "BEEF-vdW": -0.7}, {"member": "Pd at 0.0 and 4.5 Å in Pd(111)", "note": "At 0.0 Å the guest lies 1.7 Å off the site, at the side of the vacancy, whose own cost these energies include. At 4.5 Å the guest lies 1.4 Å off the site, at the side of the vacancy, whose own cost these energies include.", "rev-vdW-DF2": -0.49, "RPBE": -0.38, "BEEF-vdW": -0.49}, {"member": "Pt at 0.0 and 4.6 Å in Pt(111)", "note": "At 0.0 Å the guest lies 2.0 Å off the site, at the side of the vacancy, whose own cost these energies include. At 4.6 Å the guest lies 1.3 Å off the site, at the side of the vacancy, whose own cost these energies include.", "rev-vdW-DF2": -0.19, "RPBE": -0.06, "BEEF-vdW": -0.24, "r²SCAN+rVV10": -0.06}, {"member": "Pt at 1.0 and 4.0 Å in PtSi(011)", "note": "At 1.0 Å the guest lies 2.0 Å off the site, at the side of the vacancy, whose own cost these energies include. At 4.0 Å the guest lies 1.1 Å off the site, at the side of the vacancy, whose own cost these energies include. The state at 1.0 Å isn't the lowest that was found. A structure with the guest over 2.4 Å from the site lies 0.55 eV lower, in rev-vdW-DF2 on the structures' mesh, and such structures weren't sought for themselves.", "rev-vdW-DF2": -0.39, "RPBE": -0.32, "BEEF-vdW": -0.41, "r²SCAN+rVV10": -0.45}, {"member": "Rh at 0.0 and 3.7 Å in Rh(100)", "note": "At 0.0 Å the guest lies 1.2 Å off the site, at the side of the vacancy, whose own cost these energies include. At 3.7 Å the guest lies 1.2 Å off the site, at the side of the vacancy, whose own cost these energies include. The state at 0.0 Å isn't the lowest that was found. A structure with the guest over 2.4 Å from the site lies 0.34 eV lower, in rev-vdW-DF2 on the structures' mesh, and such structures weren't sought for themselves.", "rev-vdW-DF2": -1.31, "RPBE": -1.2, "BEEF-vdW": -1.25, "r²SCAN+rVV10": -1.36}, {"member": "Rh at 0.0 and 4.3 Å in Rh(111)", "note": "At 0.0 Å the guest lies 1.8 Å off the site, at the side of the vacancy, whose own cost these energies include. At 4.3 Å the guest lies 1.2 Å off the site, at the side of the vacancy, whose own cost these energies include.", "rev-vdW-DF2": -1.07, "RPBE": -0.95, "BEEF-vdW": -1.06, "r²SCAN+rVV10": -1.07}, {"member": "Rh at 0.0 and 4.5 Å in Rh(211)", "note": "At 0.0 Å the guest lies 1.7 Å off the site, at the side of the vacancy, whose own cost these energies include. At 4.5 Å the guest lies 1.2 Å off the site, at the side of the vacancy, whose own cost these energies include.", "rev-vdW-DF2": -2.05, "RPBE": -1.85, "BEEF-vdW": -1.92, "r²SCAN+rVV10": -2.1}, {"member": "Rh at 0.0 and 5.2 Å in Rh(110)", "note": "At 0.0 Å the guest lies 1.6 Å off the site, at the side of the vacancy, whose own cost these energies include. At 5.2 Å the guest lies 1.1 Å off the site, at the side of the vacancy, whose own cost these energies include.", "rev-vdW-DF2": -1.51, "RPBE": -1.31, "BEEF-vdW": -1.41, "r²SCAN+rVV10": -1.5}, {"member": "Rh at 0.2 and 4.3 Å in RhAl(110)", "note": "At 0.2 Å the guest lies 2.2 Å off the site, at the side of the vacancy, whose own cost these energies include. At 4.3 Å the guest lies 1.3 Å off the site, at the side of the vacancy, whose own cost these energies include.", "rev-vdW-DF2": -1.49, "RPBE": -1.34, "BEEF-vdW": -1.47, "r²SCAN+rVV10": -1.61}, {"member": "Rh at 0.5 and 3.3 Å in MnP-type RhSi(011)", "note": "At 0.5 Å the guest lies 1.2 Å off the site, at the side of the vacancy, whose own cost these energies include. At 3.3 Å the guest lies 1.3 Å off the site, at the side of the vacancy, whose own cost these energies include. The state at 0.5 Å isn't the lowest that was found. A structure with the guest over 2.4 Å from the site lies 0.25 eV lower, in rev-vdW-DF2 on the structures' mesh, and such structures weren't sought for themselves. The state at 0.8 Å isn't the lowest that was found. A structure with the guest over 2.4 Å from the site lies 0.26 eV lower, in rev-vdW-DF2 on the structures' mesh, and such structures weren't sought for themselves.", "rev-vdW-DF2": -0.85, "RPBE": -0.7, "BEEF-vdW": -0.81, "r²SCAN+rVV10": -0.85}, {"member": "Ru at 0.0 and 3.9 Å in Ru(10-15)", "note": "At 0.0 Å the guest lies 1.8 Å off the site, at the side of the vacancy, whose own cost these energies include. At 3.9 Å the guest lies 1.4 Å off the site, at the side of the vacancy, whose own cost these energies include. The state at 0.8 Å isn't the lowest that was found. A structure with the guest over 2.4 Å from the site lies 0.06 eV lower, in rev-vdW-DF2 on the structures' mesh, and such structures weren't sought for themselves. The state at 2.3 Å isn't the lowest that was found. A structure with the guest over 2.4 Å from the site lies 0.27 eV lower, in rev-vdW-DF2 on the structures' mesh, and such structures weren't sought for themselves.", "rev-vdW-DF2": -2.51, "RPBE": -2.31, "BEEF-vdW": -2.46, "r²SCAN+rVV10": -2.55}, {"member": "Ru at 0.0 and 4.2 Å in Ru(0001)", "note": "At 0.0 Å the guest lies 2.0 Å off the site, at the side of the vacancy, whose own cost these energies include. At 4.2 Å the guest lies 1.4 Å off the site, at the side of the vacancy, whose own cost these energies include.", "rev-vdW-DF2": -1.67, "RPBE": -1.54, "BEEF-vdW": -1.7, "r²SCAN+rVV10": -1.68}, {"member": "Ru at 0.0 and 4.2 Å in RuAl(110)", "note": "At 0.0 Å the guest lies 1.7 Å off the site, at the side of the vacancy, whose own cost these energies include. At 4.2 Å the guest lies 1.3 Å off the site, at the side of the vacancy, whose own cost these energies include.", "rev-vdW-DF2": -1.78, "RPBE": -1.6, "BEEF-vdW": -1.73, "r²SCAN+rVV10": -1.89}, {"member": "Ru at 0.0 and 4.4 Å in Ru(10-11)", "note": "At 0.0 Å the guest lies 2.2 Å off the site, at the side of the vacancy, whose own cost these energies include. At 4.4 Å the guest lies 1.1 Å off the site, at the side of the vacancy, whose own cost these energies include. The state at 0.3 Å isn't the lowest that was found. A structure with the guest over 2.4 Å from the site lies 0.09 eV lower, in rev-vdW-DF2 on the structures' mesh, and such structures weren't sought for themselves.", "rev-vdW-DF2": -2.1, "RPBE": -1.97, "BEEF-vdW": -2.09, "r²SCAN+rVV10": -2.17}, {"member": "Ru at 0.0 and 4.6 Å in Ru(10-10)", "note": "At 0.0 Å the guest lies 1.7 Å off the site, at the side of the vacancy, whose own cost these energies include. At 4.6 Å the guest lies 1.1 Å off the site, at the side of the vacancy, whose own cost these energies include. The state at 0.0 Å isn't the lowest that was found. A structure with the guest over 2.4 Å from the site lies 0.08 eV lower, in rev-vdW-DF2 on the structures' mesh, and such structures weren't sought for themselves.", "rev-vdW-DF2": -1.99, "RPBE": -1.8, "BEEF-vdW": -1.97, "r²SCAN+rVV10": -2.0}, {"member": "Ru at 0.2 and 4.2 Å in CsCl-type RuSi(110)", "note": "At 0.2 Å the guest lies 2.2 Å off the site, at the side of the vacancy, whose own cost these energies include. At 4.2 Å the guest lies 1.1 Å off the site, at the side of the vacancy, whose own cost these energies include.", "rev-vdW-DF2": -1.61, "RPBE": -1.51, "BEEF-vdW": -1.64, "r²SCAN+rVV10": -1.68}, {"member": "Ru at 1.3 and 4.3 Å in RuAl(100)", "note": "At 1.3 Å the guest lies 1.4 Å off the site, at the side of the vacancy, whose own cost these energies include. At 4.3 Å the guest lies 1.3 Å off the site, at the side of the vacancy, whose own cost these energies include.", "rev-vdW-DF2": -0.06, "RPBE": 0.04, "BEEF-vdW": -0.01, "r²SCAN+rVV10": 0.07}, {"member": "Sc at 0.0 and 4.8 Å in ScSi(010)", "note": "At 0.0 Å the guest lies 1.8 Å off the site, at the side of the vacancy, whose own cost these energies include. At 4.8 Å the guest lies 2.3 Å off the site, at the side of the vacancy, whose own cost these energies include. The state at 2.6 Å may be a magnet, as its test with spin gave no usable energy.", "rev-vdW-DF2": -1.12, "RPBE": -1.06, "r²SCAN+rVV10": -1.14}, {"member": "Sc at 0.2 and 4.9 Å in Al₃Sc(111)", "note": "At 0.2 Å the guest lies 2.2 Å off the site, at the side of the vacancy, whose own cost these energies include. At 4.9 Å the guest lies 2.1 Å off the site, at the side of the vacancy, whose own cost these energies include. The state at 2.6 Å isn't the lowest that was found. A structure with the guest over 2.4 Å from the site lies 0.44 eV lower, in rev-vdW-DF2 on the structures' mesh, and such structures weren't sought for themselves.", "rev-vdW-DF2": -0.7, "RPBE": -0.62, "BEEF-vdW": -0.81}, {"member": "Si at 0.0 and 3.8 Å in CoSi₂(110)", "note": "At 0.0 Å the guest lies 1.0 Å off the site, at the side of the vacancy, whose own cost these energies include. The state at 0.0 Å isn't the lowest that was found. A structure with the guest over 2.4 Å from the site lies 0.17 eV lower, in rev-vdW-DF2 on the structures' mesh, and such structures weren't sought for themselves.", "rev-vdW-DF2": -0.8, "RPBE": -0.81, "BEEF-vdW": -0.82, "r²SCAN+rVV10": -0.94}, {"member": "Si at 0.0 and 4.2 Å in CsCl-type RuSi(110)", "note": "At 0.0 Å the guest lies 1.5 Å off the site, at the side of the vacancy, whose own cost these energies include. At 4.2 Å the guest lies 1.0 Å off the site, at the side of the vacancy, whose own cost these energies include.", "rev-vdW-DF2": -0.18, "RPBE": -0.21, "BEEF-vdW": -0.31, "r²SCAN+rVV10": -0.2}, {"member": "Si at 0.0 and 4.2 Å in MnP-type RhSi(011)", "note": "At 0.0 Å the guest lies 1.0 Å off the site, at the side of the vacancy, whose own cost these energies include. At 4.2 Å the guest lies 1.0 Å off the site, at the side of the vacancy, whose own cost these energies include.", "rev-vdW-DF2": -0.99, "RPBE": -0.96, "BEEF-vdW": -1.0, "r²SCAN+rVV10": -1.01}, {"member": "Si at 0.0 and 4.2 Å in TaSi₂(10-12)", "note": "At 0.0 Å the guest lies 1.6 Å off the site, at the side of the vacancy, whose own cost these energies include. At 4.2 Å the guest lies 1.1 Å off the site, at the side of the vacancy, whose own cost these energies include. The state at 1.9 Å isn't the lowest that was found. A structure with one of the film's atoms moved by over 1.5 Å lies 1.08 eV lower, in rev-vdW-DF2 on the structures' mesh, and such structures weren't sought for themselves.", "rev-vdW-DF2": -1.66, "RPBE": -1.67, "BEEF-vdW": -1.82, "r²SCAN+rVV10": -1.76}, {"member": "Si at 0.0 and 4.4 Å in C54-TiSi₂(111)", "note": "At 0.0 Å the guest lies 1.7 Å off the site, at the side of the vacancy, whose own cost these energies include. At 4.4 Å the guest lies 1.2 Å off the site, at the side of the vacancy, whose own cost these energies include.", "rev-vdW-DF2": -1.74, "RPBE": -1.75, "BEEF-vdW": -1.91, "r²SCAN+rVV10": -1.85}, {"member": "Si at 0.0 and 4.4 Å in CoSi(100)", "note": "At 0.0 Å the guest lies 1.2 Å off the site, at the side of the vacancy, whose own cost these energies include. At 4.4 Å the guest lies 1.0 Å off the site, at the side of the vacancy, whose own cost these energies include. The clean slab may be a magnet, as its test with spin gave no usable energy. The state at 0.0 Å may be a magnet, as its test with spin gave no usable energy.", "rev-vdW-DF2": -0.38, "RPBE": -0.43, "BEEF-vdW": -0.57, "r²SCAN+rVV10": -0.37}, {"member": "Si at 0.0 and 4.4 Å in tetragonal MoSi₂(112)", "note": "At 0.0 Å the guest lies 2.0 Å off the site, at the side of the vacancy, whose own cost these energies include. At 4.4 Å the guest lies 0.9 Å off the site, at the side of the vacancy, whose own cost these energies include. The state at 2.5 Å isn't the lowest that was found. A structure with one of the film's atoms moved by over 1.5 Å lies 0.15 eV lower, in rev-vdW-DF2 on the structures' mesh, and such structures weren't sought for themselves.", "rev-vdW-DF2": -1.84, "RPBE": -1.88, "BEEF-vdW": -2.02, "r²SCAN+rVV10": -1.95}, {"member": "Si at 0.0 and 4.4 Å in tetragonal WSi₂(112)", "note": "At 0.0 Å the guest lies 1.3 Å off the site, at the side of the vacancy, whose own cost these energies include. At 4.4 Å the guest lies 0.9 Å off the site, at the side of the vacancy, whose own cost these energies include. The state at 0.5 Å has a whole plane of the film shifted sideways by 0.3 Å, so its energy may depend on the slab's size.", "rev-vdW-DF2": -1.83, "RPBE": -1.8, "BEEF-vdW": -1.96, "r²SCAN+rVV10": -1.85}, {"member": "Si at 0.0 and 4.5 Å in IrSi(011)", "note": "At 0.0 Å the guest lies 2.1 Å off the site, at the side of the vacancy, whose own cost these energies include. At 4.5 Å the guest lies 1.1 Å off the site, at the side of the vacancy, whose own cost these energies include. The state at 4.5 Å has a whole plane of the film shifted sideways by 0.3 Å, so its energy may depend on the slab's size.", "rev-vdW-DF2": -1.06, "BEEF-vdW": -1.14, "r²SCAN+rVV10": -1.14}, {"member": "Si at 0.0 and 4.5 Å in tetragonal MoSi₂(110)", "note": "At 0.0 Å the guest lies 2.3 Å off the site, at the side of the vacancy, whose own cost these energies include. At 4.5 Å the guest lies 0.9 Å off the site, at the side of the vacancy, whose own cost these energies include.", "rev-vdW-DF2": -1.31, "RPBE": -1.31, "BEEF-vdW": -1.54, "r²SCAN+rVV10": -1.46}, {"member": "Si at 0.0 and 4.6 Å in C54-TiSi₂(131)", "note": "At 0.0 Å the guest lies 1.9 Å off the site, at the side of the vacancy, whose own cost these energies include. At 4.6 Å the guest lies 1.1 Å off the site, at the side of the vacancy, whose own cost these energies include. The state at 2.8 Å isn't the lowest that was found. A structure with one of the film's atoms moved by over 1.5 Å lies 0.27 eV lower, in rev-vdW-DF2 on the structures' mesh, and such structures weren't sought for themselves.", "rev-vdW-DF2": -1.77, "RPBE": -1.8, "BEEF-vdW": -1.99, "r²SCAN+rVV10": -1.91}, {"member": "Si at 0.0 and 4.6 Å in NiSi₂(111)", "note": "At 0.0 Å the guest lies 1.1 Å off the site, at the side of the vacancy, whose own cost these energies include. At 4.6 Å the guest lies 1.1 Å off the site, at the side of the vacancy, whose own cost these energies include. The state at 0.0 Å isn't the lowest that was found. A structure with the guest over 2.4 Å from the site lies 0.10 eV lower, in rev-vdW-DF2 on the structures' mesh, and such structures weren't sought for themselves.", "rev-vdW-DF2": -0.13, "RPBE": -0.2, "BEEF-vdW": -0.21, "r²SCAN+rVV10": -0.12}, {"member": "Si at 0.0 and 4.9 Å in NiSi(111)", "note": "At 0.0 Å the guest lies 1.9 Å off the site, at the side of the vacancy, whose own cost these energies include. At 4.9 Å the guest lies 0.9 Å off the site, at the side of the vacancy, whose own cost these energies include.", "rev-vdW-DF2": -0.94, "RPBE": -0.96, "BEEF-vdW": -1.02, "r²SCAN+rVV10": -0.97}, {"member": "Si at 0.0 and 5.0 Å in NiSi(010)", "note": "At 0.0 Å the guest lies 1.4 Å off the site, at the side of the vacancy, whose own cost these energies include. At 5.0 Å the guest lies 0.9 Å off the site, at the side of the vacancy, whose own cost these energies include. The state at 1.6 Å isn't the lowest that was found. A structure with one of the film's atoms moved by over 1.5 Å lies 0.07 eV lower, in rev-vdW-DF2 on the structures' mesh, and such structures weren't sought for themselves.", "rev-vdW-DF2": -0.97, "RPBE": -1.02, "BEEF-vdW": -1.07, "r²SCAN+rVV10": -1.01}, {"member": "Si at 0.0 and 5.0 Å in TiSi(210)", "note": "At 0.0 Å the guest lies 1.4 Å off the site, at the side of the vacancy, whose own cost these energies include. At 5.0 Å the guest lies 1.0 Å off the site, at the side of the vacancy, whose own cost these energies include.", "rev-vdW-DF2": -0.22, "RPBE": -0.21, "BEEF-vdW": -0.35, "r²SCAN+rVV10": -0.25}, {"member": "Si at 0.0 and 5.1 Å in Ti₅Si₃(0001)", "note": "At 0.0 Å the guest lies 1.0 Å off the site, at the side of the vacancy, whose own cost these energies include. At 5.1 Å the guest lies 1.2 Å off the site, at the side of the vacancy, whose own cost these energies include. The state at 0.0 Å wasn't fully relaxed, and has a force of 0.07 eV/Å. The state at 0.0 Å isn't the lowest that was found. A structure with the guest over 2.4 Å from the site lies 0.52 eV lower, in rev-vdW-DF2 on the structures' mesh, and such structures weren't sought for themselves.", "rev-vdW-DF2": -1.6, "RPBE": -1.5, "BEEF-vdW": -1.65, "r²SCAN+rVV10": -1.63}, {"member": "Si at 0.0 and 5.4 Å in C49-TiSi₂(021)", "note": "At 0.0 Å the guest lies 1.7 Å off the site, at the side of the vacancy, whose own cost these energies include. At 5.4 Å the guest lies 1.2 Å off the site, at the side of the vacancy, whose own cost these energies include.", "rev-vdW-DF2": -1.41, "RPBE": -1.4, "BEEF-vdW": -1.56, "r²SCAN+rVV10": -1.5}, {"member": "Si at 0.0 and 5.6 Å in ZrSi₂(021)", "note": "At 0.0 Å the guest lies 1.8 Å off the site, at the side of the vacancy, whose own cost these energies include. At 5.6 Å the guest lies 1.2 Å off the site, at the side of the vacancy, whose own cost these energies include.", "rev-vdW-DF2": -1.63, "RPBE": -1.58, "BEEF-vdW": -1.71, "r²SCAN+rVV10": -1.7}, {"member": "Si at 0.0 and 6.1 Å in CoSi₂(111)", "note": "At 0.0 Å the guest lies 1.0 Å off the site, at the side of the vacancy, whose own cost these energies include. At 6.1 Å the guest lies 1.1 Å off the site, at the side of the vacancy, whose own cost these energies include. The state at 0.0 Å isn't the lowest that was found. A structure with the guest over 2.4 Å from the site lies 0.21 eV lower, in rev-vdW-DF2 on the structures' mesh, and such structures weren't sought for themselves. The state at 1.5 Å isn't the lowest that was found. A structure with the guest over 2.4 Å from the site lies 0.37 eV lower, in rev-vdW-DF2 on the structures' mesh, and such structures weren't sought for themselves.", "rev-vdW-DF2": -0.69, "RPBE": -0.75, "BEEF-vdW": -0.81}, {"member": "Si at 0.6 and 3.5 Å in δ-Ni₂Si(100)", "note": "At 0.6 Å the guest lies 1.5 Å off the site, at the side of the vacancy, whose own cost these energies include. At 3.5 Å the guest lies 1.0 Å off the site, at the side of the vacancy, whose own cost these energies include. The clean slab may be a magnet, as its test with spin gave no usable energy.", "rev-vdW-DF2": 0.12, "RPBE": 0.12, "BEEF-vdW": 0.01, "r²SCAN+rVV10": 0.19}, {"member": "Ti at 0.0 and 4.5 Å in Ti(0001)", "note": "At 0.0 Å the guest lies 2.0 Å off the site, at the side of the vacancy, whose own cost these energies include. At 4.5 Å the guest lies 2.1 Å off the site, at the side of the vacancy, whose own cost these energies include. The clean slab is 0.02 eV lower with spin in rev-vdW-DF2, with a moment of 5.1 μB. Every method's energy includes that gain, and the structure wasn't relaxed with it. The state at 0.0 Å isn't the lowest that was found. A structure with the guest over 2.4 Å from the site lies 0.41 eV lower, in rev-vdW-DF2 on the structures' mesh, and such structures weren't sought for themselves. The state at 2.2 Å has a whole plane of the film shifted sideways by 0.3 Å, so its energy may depend on the slab's size. The state at 2.2 Å isn't the lowest that was found. A structure with one of the film's atoms moved by over 1.5 Å lies 1.07 eV lower, in rev-vdW-DF2 on the structures' mesh, and such structures weren't sought for themselves.", "rev-vdW-DF2": -1.28, "RPBE": -1.32, "BEEF-vdW": -1.4, "r²SCAN+rVV10": -1.59}, {"member": "Ti at 0.2 and 4.2 Å in TiN(100)", "note": "At 0.2 Å the guest lies 1.3 Å off the site, at the side of the vacancy, whose own cost these energies include. At 4.2 Å the guest lies 1.0 Å off the site, at the side of the vacancy, whose own cost these energies include. The state at 4.2 Å may be a magnet, as its test with spin gave no usable energy.", "rev-vdW-DF2": -0.4, "RPBE": -0.32, "BEEF-vdW": -0.38, "r²SCAN+rVV10": -0.4}, {"member": "Ti at 0.4 and 5.1 Å in TiSi(210)", "note": "At 0.4 Å the guest lies 2.1 Å off the site, at the side of the vacancy, whose own cost these energies include. At 5.1 Å the guest lies 2.0 Å off the site, at the side of the vacancy, whose own cost these energies include.", "rev-vdW-DF2": -1.23, "RPBE": -1.16, "BEEF-vdW": -1.33, "r²SCAN+rVV10": -1.28}, {"member": "Ti at 1.0 and 4.5 Å in C49-TiSi₂(021)", "note": "At 1.0 Å the guest lies 2.3 Å off the site, at the side of the vacancy, whose own cost these energies include. At 4.5 Å the guest lies 1.9 Å off the site, at the side of the vacancy, whose own cost these energies include. The state at 1.0 Å isn't the lowest that was found. A structure with the guest over 2.4 Å from the site lies 0.68 eV lower, in rev-vdW-DF2 on the structures' mesh, and such structures weren't sought for themselves. The state at 1.3 Å isn't the lowest that was found. A structure with the guest over 2.4 Å from the site lies 0.22 eV lower, in rev-vdW-DF2 on the structures' mesh, and such structures weren't sought for themselves.", "rev-vdW-DF2": -0.75, "RPBE": -0.7, "BEEF-vdW": -0.83, "r²SCAN+rVV10": -0.72}, {"member": "Ti at 1.0 and 4.7 Å in C54-TiSi₂(111)", "note": "At 1.0 Å the guest lies 2.1 Å off the site, at the side of the vacancy, whose own cost these energies include. At 4.7 Å the guest lies 1.6 Å off the site, at the side of the vacancy, whose own cost these energies include. The state at 1.8 Å isn't the lowest that was found. A structure with the guest over 2.4 Å from the site lies 0.24 eV lower, in rev-vdW-DF2 on the structures' mesh, and such structures weren't sought for themselves.", "rev-vdW-DF2": -1.49, "RPBE": -1.48, "BEEF-vdW": -1.68, "r²SCAN+rVV10": -1.6}, {"member": "W at 0.0 and 4.4 Å in W(110)", "note": "At 0.0 Å the guest lies 1.7 Å off the site, at the side of the vacancy, whose own cost these energies include. At 4.4 Å the guest lies 1.3 Å off the site, at the side of the vacancy, whose own cost these energies include. The state at 0.0 Å isn't the lowest that was found. A structure with the guest over 2.4 Å from the site lies 0.16 eV lower, in rev-vdW-DF2 on the structures' mesh, and such structures weren't sought for themselves.", "rev-vdW-DF2": -1.98, "RPBE": -1.9, "BEEF-vdW": -2.14, "r²SCAN+rVV10": -2.11}, {"member": "W at 0.0 and 4.6 Å in W(100)", "note": "At 0.0 Å the guest lies 1.2 Å off the site, at the side of the vacancy, whose own cost these energies include. At 4.6 Å the guest lies 1.3 Å off the site, at the side of the vacancy, whose own cost these energies include. The state at 0.0 Å isn't the lowest that was found. A structure with the guest over 2.4 Å from the site lies 0.09 eV lower, in rev-vdW-DF2 on the structures' mesh, and such structures weren't sought for themselves. The state at 1.5 Å isn't the lowest that was found. A structure with one of the film's atoms moved by over 1.5 Å lies 2.50 eV lower, in rev-vdW-DF2 on the structures' mesh, and such structures weren't sought for themselves.", "rev-vdW-DF2": -3.53, "RPBE": -3.42, "BEEF-vdW": -3.62, "r²SCAN+rVV10": -3.75}, {"member": "W at 1.2 and 5.1 Å in tetragonal WSi₂(112)", "note": "At 1.2 Å the guest lies 1.8 Å off the site, at the side of the vacancy, whose own cost these energies include. At 5.1 Å the guest lies 1.2 Å off the site, at the side of the vacancy, whose own cost these energies include. The state at 1.2 Å isn't the lowest that was found. A structure with the guest over 2.4 Å from the site lies 0.44 eV lower, in rev-vdW-DF2 on the structures' mesh, and such structures weren't sought for themselves.", "rev-vdW-DF2": -0.71, "RPBE": -0.61, "BEEF-vdW": -0.82, "r²SCAN+rVV10": -0.71}, {"member": "Zr at 1.1 and 4.6 Å in ZrSi₂(021)", "note": "At 1.1 Å the guest lies 1.8 Å off the site, at the side of the vacancy, whose own cost these energies include. At 4.6 Å the guest lies 1.9 Å off the site, at the side of the vacancy, whose own cost these energies include. The state at 1.1 Å isn't the lowest that was found. A structure with the guest over 2.4 Å from the site lies 0.90 eV lower, in rev-vdW-DF2 on the structures' mesh, and such structures weren't sought for themselves.", "rev-vdW-DF2": -0.53, "RPBE": -0.42, "BEEF-vdW": -0.57, "r²SCAN+rVV10": -0.42}]}]}